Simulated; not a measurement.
{"material": "I in Cu at 800 K", "family": "solutes at the grain boundaries of a chip's metals", "design": {"metal": "Cu", "solute": "I", "kelvin": 800}, "subject": "A solute's segregation to high-angle grain boundaries of a metal", "method": "The DFT code: r²SCAN with PAW at 420 eV and Gaussian smearing of 0.2 eV, extrapolated to none, with spin where the host is Ni, and a starting spin on solutes that may keep one. One solute lies in a cube of 108 atoms, or at one of three high-angle boundaries in a periodic bicrystal of 88 to 100. The learned potential PET-OMat (or PET-MAD, for O and F in Ni) picks up to four sites at each, and DFT relaxes them. The boundaries' widths, the harmonic vibrations and the thermal expansion come from such a potential. White and Coghlan's isotherm combines the sites. Each energy is corrected, from DFT's stress, for the strain that the cell would release if the grain could swell or the boundary widen. The boundary's stiffness is the potential's.", "check_against_measurements": {"summary": "Fourteen pairs, eleven in Cu or Ni and one each in Al, Pt and Nb, were compared with tracer diffusion, Auger spectra, microanalysis and boundary energies (among them Divinski and co-workers' on Ag, Bi, Ge and Ni in Cu), whose methods can differ by 0.3 eV, and by 0.9 for Fe in Cu. The change between two solutes, which was tested only in Cu and Ni, was 0.28 eV off, against 0.46 for predicting no change (in Cu alone, 0.27 against 0.34), with 17 of 18 large changes in the right direction, and our values were on average 0.2 eV too strong, and up to 0.5, or 0.7 for Co in Nb, a metal that isn't offered because one of our boundaries in it is unsound. The measured values were about 0.6 of ours, so the error grows with the strength, and none stronger than −1.1 eV was checked outside Fe. In Fe, which isn't offered, ten pairs did worse than predicting no change (0.55 against 0.35). Six more pairs, whose measurements are probably only bounds, came out 0.2 to 0.7 eV stronger than those, and nothing checks a solute in Ag, the deepest site or the added volume. The clean boundaries' energies, which the reports print, failed a check against hot metals (0.92 J/m² in Cu, against 0.63).", "properties": {"free energy of segregation to the boundaries": {"bar": "missed, with an error in a change of 0.28 eV on the fourteen pairs that we picked after seeing the measurements and before calculating, which is just at the bar and beats the 0.46 of predicting no change, and of 0.47 eV, with 12 of 18 large changes in the right direction, under the rules as first written, where predicting no change gives 0.39", "least_change_taken_as_resolved": "0.55 eV"}}, "failed": {"a clean boundary's energy": "an error in a change of 0.60 in the logarithm, against a bar of 0.30 and 0.50 for predicting no change"}}, "limits": "Three ordered boundaries stand for a polycrystal's. The sites fill independently, so solutes neither attract nor repel one another, beyond their own images 7 to 10 Å away. Whether the solute would dissolve or precipitate isn't tested. A site is set aside if the boundary rebuilds around it and stays so without the solute. In the small cell one grain can slide about 1 Å towards a solute. Such sites are kept, and their number is rough. A solute with no preference comes out near −0.05 eV, since the sites that are counted can make several monolayers. A solute with spin starts from one state in each cell, and no lower one is sought. In test cells of non-magnetic metals, of which only Cu's had a grain boundary, other starts lowered none by more than 0.13 eV, except Co in Au (0.7 eV).", "values": [{"property": "volume that one dissolved atom adds", "value": 16.42, "unit": "Å³"}, {"property": "free energy of segregation to the boundaries", "value": -1.227, "unit": "eV"}, {"property": "segregation energy at the deepest site that was calculated", "value": -1.494, "unit": "eV"}], "free_energy_of_segregation_eV_by_kelvin": {"400": -1.334, "500": -1.304, "600": -1.275, "700": -1.249, "800": -1.227, "900": -1.207}, "report": "Cu is fcc here, with a = 3.577 Å and a bulk modulus of 163 GPa.\nIn the grain, I (in place of one Cu, 12 neighbours at 2.66 Å and the next at 3.61) changes the volume by +16.42 Å³, or +144% of one Cu atom's. The learned potential PET-OMat relaxed that cell, and r²SCAN's forces on it were too small to ask for a further step.\nThe energy to move one I from the grain to each site, without vibrations, so that a negative one attracts it. The learned potential PET-OMat picked and first relaxed these sites, and r²SCAN in the DFT code relaxed them further wherever its forces asked for that. A site's number names a place in that clean boundary, and is the same for every solute in this metal. Its count can take in other sites that are nearly alike.\n  Σ5(210) tilt, clean 1.04 J/m² at 0 K:\n    -1.49 eV, counted as 7.0 sites/nm² (in place of one Cu, 0.1 Å from site 3, 12 neighbours at 2.73–2.85 Å and the next at 3.58)\n    -1.44 eV, counted as 14.0 sites/nm² (in place of one Cu, 0.3 Å from site 1, with like sites only 2.27 Å apart, 10 neighbours at 2.41–3.02 Å and the next at 3.45)\n    -1.11 eV, counted as 14.0 sites/nm² (in place of one Cu, 0.6 Å from site 2, 5 neighbours at 2.59–2.65 Å and the next at 2.86)\n  Σ9(221) tilt, clean 0.86 J/m² at 0 K:\n    -0.87 eV, counted as 5.2 sites/nm² (in place of one Cu, 0.1 Å from site 2, with like sites only 2.53 Å apart, 10 neighbours at 2.55–2.77 Å and the next at 3.49)\n    -0.80 eV, counted as 5.2 sites/nm² (in place of one Cu, 0.2 Å from site 6, with like sites only 2.53 Å apart, 13 neighbours at 2.59–3.16 Å and the next at 3.76)\n    -0.79 eV, counted as 5.2 sites/nm² (in place of one Cu, 0.2 Å from site 3, with like sites only 2.53 Å apart, 11 neighbours at 2.48–2.97 Å and the next at 3.44)\n    Sites set aside, since the metal stayed rebuilt in the potential once the solute was gone: 2.\n  Σ5(100) twist, clean 0.87 J/m² at 0 K:\n    -1.15 eV, counted as 25.0 sites/nm² (in place of one Cu, 0.2 Å from site 1, with like sites only 2.35 Å apart, 10 neighbours at 2.51–2.91 Å and the next at 3.18)\n    -1.14 eV, counted as 6.3 sites/nm² (in place of one Cu, 0.0 Å from site 2, 12 neighbours at 2.72–2.80 Å and the next at 3.52)\n    -1.12 eV, counted as 6.3 sites/nm² (in place of one Cu, 0.3 Å from site 4, 12 neighbours at 2.71–2.82 Å and the next at 3.54)\n    Sites set aside, since the metal stayed rebuilt in the potential once the solute was gone: 1.\nTo the three boundaries together, at 800 K and a quarter of a monolayer, the free energy of segregation is -1.23 eV. It would be -1.35 without the vibrations and thermal expansion, which are the learned potential's, on the structures that it relaxed.\nThe isotherm gives every solute a lone atom's energy, even on neighbouring sites. If only every second one could fill where like sites are marked as close, and no site but those listed, the free energy would be -1.16 eV.", "cells": [{"cell": "clean grain", "dft_version": "0.2.0", "k_mesh": [6, 6, 6], "energy_eV": -716173.368090774, "stress_GPa": [[-0.0239, 0.0, -0.0], [0.0, -0.0239, -0.0], [-0.0, -0.0, -0.0239]], "total_site_moment_bohr_magnetons": 0.0, "start_made_by": "the ideal lattice", "start_angstrom": {"symbols": ["Cu", "Cu", "Cu", "Cu", "Cu", "Cu", "Cu", "Cu", "Cu", "Cu", "Cu", "Cu", "Cu", "Cu", "Cu", "Cu", "Cu", "Cu", "Cu", "Cu", "Cu", "Cu", "Cu", "Cu", "Cu", "Cu", "Cu", "Cu", "Cu", "Cu", "Cu", "Cu", "Cu", "Cu", "Cu", "Cu", "Cu", "Cu", "Cu", "Cu", "Cu", "Cu", "Cu", "Cu", "Cu", "Cu", "Cu", "Cu", "Cu", "Cu", "Cu", "Cu", "Cu", "Cu", "Cu", "Cu", "Cu", "Cu", "Cu", "Cu", "Cu", "Cu", "Cu", "Cu", "Cu", "Cu", "Cu", "Cu", "Cu", "Cu", "Cu", "Cu", "Cu", "Cu", "Cu", "Cu", "Cu", "Cu", "Cu", "Cu", "Cu", "Cu", "Cu", "Cu", "Cu", "Cu", "Cu", "Cu", "Cu", "Cu", "Cu", "Cu", "Cu", "Cu", "Cu", "Cu", "Cu", "Cu", "Cu", "Cu", "Cu", "Cu", "Cu", "Cu", "Cu", "Cu", "Cu", "Cu"], "cell": [[10.7304, 0.0, 0.0], [0.0, 10.7304, 0.0], [0.0, 0.0, 10.7304]], "positions": [[0.0, 0.0, 0.0], [0.0, 1.7884, 1.7884], [1.7884, 0.0, 1.7884], [1.7884, 1.7884, 0.0], [0.0, 0.0, 3.5768], [0.0, 1.7884, 5.3652], [1.7884, 0.0, 5.3652], [1.7884, 1.7884, 3.5768], [0.0, 0.0, 7.1536], [0.0, 1.7884, 8.942], [1.7884, 0.0, 8.942], [1.7884, 1.7884, 7.1536], [0.0, 3.5768, 0.0], [0.0, 5.3652, 1.7884], [1.7884, 3.5768, 1.7884], [1.7884, 5.3652, 0.0], [0.0, 3.5768, 3.5768], [0.0, 5.3652, 5.3652], [1.7884, 3.5768, 5.3652], [1.7884, 5.3652, 3.5768], [0.0, 3.5768, 7.1536], [0.0, 5.3652, 8.942], [1.7884, 3.5768, 8.942], [1.7884, 5.3652, 7.1536], [0.0, 7.1536, 0.0], [0.0, 8.942, 1.7884], [1.7884, 7.1536, 1.7884], [1.7884, 8.942, 0.0], [0.0, 7.1536, 3.5768], [0.0, 8.942, 5.3652], [1.7884, 7.1536, 5.3652], [1.7884, 8.942, 3.5768], [0.0, 7.1536, 7.1536], [0.0, 8.942, 8.942], [1.7884, 7.1536, 8.942], [1.7884, 8.942, 7.1536], [3.5768, 0.0, 0.0], [3.5768, 1.7884, 1.7884], [5.3652, 0.0, 1.7884], [5.3652, 1.7884, 0.0], [3.5768, 0.0, 3.5768], [3.5768, 1.7884, 5.3652], [5.3652, 0.0, 5.3652], [5.3652, 1.7884, 3.5768], [3.5768, 0.0, 7.1536], [3.5768, 1.7884, 8.942], [5.3652, 0.0, 8.942], [5.3652, 1.7884, 7.1536], [3.5768, 3.5768, 0.0], [3.5768, 5.3652, 1.7884], [5.3652, 3.5768, 1.7884], [5.3652, 5.3652, 0.0], [3.5768, 3.5768, 3.5768], [3.5768, 5.3652, 5.3652], [5.3652, 3.5768, 5.3652], [5.3652, 5.3652, 3.5768], [3.5768, 3.5768, 7.1536], [3.5768, 5.3652, 8.942], [5.3652, 3.5768, 8.942], [5.3652, 5.3652, 7.1536], [3.5768, 7.1536, 0.0], [3.5768, 8.942, 1.7884], [5.3652, 7.1536, 1.7884], [5.3652, 8.942, 0.0], [3.5768, 7.1536, 3.5768], [3.5768, 8.942, 5.3652], [5.3652, 7.1536, 5.3652], [5.3652, 8.942, 3.5768], [3.5768, 7.1536, 7.1536], [3.5768, 8.942, 8.942], [5.3652, 7.1536, 8.942], [5.3652, 8.942, 7.1536], [7.1536, 0.0, 0.0], [7.1536, 1.7884, 1.7884], [8.942, 0.0, 1.7884], [8.942, 1.7884, 0.0], [7.1536, 0.0, 3.5768], [7.1536, 1.7884, 5.3652], [8.942, 0.0, 5.3652], [8.942, 1.7884, 3.5768], [7.1536, 0.0, 7.1536], [7.1536, 1.7884, 8.942], [8.942, 0.0, 8.942], [8.942, 1.7884, 7.1536], [7.1536, 3.5768, 0.0], [7.1536, 5.3652, 1.7884], [8.942, 3.5768, 1.7884], [8.942, 5.3652, 0.0], [7.1536, 3.5768, 3.5768], [7.1536, 5.3652, 5.3652], [8.942, 3.5768, 5.3652], [8.942, 5.3652, 3.5768], [7.1536, 3.5768, 7.1536], [7.1536, 5.3652, 8.942], [8.942, 3.5768, 8.942], [8.942, 5.3652, 7.1536], [7.1536, 7.1536, 0.0], [7.1536, 8.942, 1.7884], [8.942, 7.1536, 1.7884], [8.942, 8.942, 0.0], [7.1536, 7.1536, 3.5768], [7.1536, 8.942, 5.3652], [8.942, 7.1536, 5.3652], [8.942, 8.942, 3.5768], [7.1536, 7.1536, 7.1536], [7.1536, 8.942, 8.942], [8.942, 7.1536, 8.942], [8.942, 8.942, 7.1536]]}, "relaxed_by_dft_angstrom": {"symbols": ["Cu", "Cu", "Cu", "Cu", "Cu", "Cu", "Cu", "Cu", "Cu", "Cu", "Cu", "Cu", "Cu", "Cu", "Cu", "Cu", "Cu", "Cu", "Cu", "Cu", "Cu", "Cu", "Cu", "Cu", "Cu", "Cu", "Cu", "Cu", "Cu", "Cu", "Cu", "Cu", "Cu", "Cu", "Cu", "Cu", "Cu", "Cu", "Cu", "Cu", "Cu", "Cu", "Cu", "Cu", "Cu", "Cu", "Cu", "Cu", "Cu", "Cu", "Cu", "Cu", "Cu", "Cu", "Cu", "Cu", "Cu", "Cu", "Cu", "Cu", "Cu", "Cu", "Cu", "Cu", "Cu", "Cu", "Cu", "Cu", "Cu", "Cu", "Cu", "Cu", "Cu", "Cu", "Cu", "Cu", "Cu", "Cu", "Cu", "Cu", "Cu", "Cu", "Cu", "Cu", "Cu", "Cu", "Cu", "Cu", "Cu", "Cu", "Cu", "Cu", "Cu", "Cu", "Cu", "Cu", "Cu", "Cu", "Cu", "Cu", "Cu", "Cu", "Cu", "Cu", "Cu", "Cu", "Cu", "Cu"], "cell": [[10.7304, 0.0, 0.0], [0.0, 10.7304, 0.0], [0.0, 0.0, 10.7304]], "positions": [[-0.0, -0.0, -0.0], [-0.0, 1.7884, 1.7884], [1.7884, -0.0, 1.7884], [1.7884, 1.7884, -0.0], [-0.0, -0.0, 3.5768], [-0.0, 1.7884, 5.3652], [1.7884, -0.0, 5.3652], [1.7884, 1.7884, 3.5768], [-0.0, -0.0, 7.1536], [-0.0, 1.7884, 8.942], [1.7884, -0.0, 8.942], [1.7884, 1.7884, 7.1536], [-0.0, 3.5768, -0.0], [-0.0, 5.3652, 1.7884], [1.7884, 3.5768, 1.7884], [1.7884, 5.3652, -0.0], [-0.0, 3.5768, 3.5768], [-0.0, 5.3652, 5.3652], [1.7884, 3.5768, 5.3652], [1.7884, 5.3652, 3.5768], [-0.0, 3.5768, 7.1536], [-0.0, 5.3652, 8.942], [1.7884, 3.5768, 8.942], [1.7884, 5.3652, 7.1536], [-0.0, 7.1536, -0.0], [-0.0, 8.942, 1.7884], [1.7884, 7.1536, 1.7884], [1.7884, 8.942, -0.0], [-0.0, 7.1536, 3.5768], [-0.0, 8.942, 5.3652], [1.7884, 7.1536, 5.3652], [1.7884, 8.942, 3.5768], [-0.0, 7.1536, 7.1536], [-0.0, 8.942, 8.942], [1.7884, 7.1536, 8.942], [1.7884, 8.942, 7.1536], [3.5768, -0.0, -0.0], [3.5768, 1.7884, 1.7884], [5.3652, -0.0, 1.7884], [5.3652, 1.7884, -0.0], [3.5768, -0.0, 3.5768], [3.5768, 1.7884, 5.3652], [5.3652, -0.0, 5.3652], [5.3652, 1.7884, 3.5768], [3.5768, -0.0, 7.1536], [3.5768, 1.7884, 8.942], [5.3652, -0.0, 8.942], [5.3652, 1.7884, 7.1536], [3.5768, 3.5768, -0.0], [3.5768, 5.3652, 1.7884], [5.3652, 3.5768, 1.7884], [5.3652, 5.3652, -0.0], [3.5768, 3.5768, 3.5768], [3.5768, 5.3652, 5.3652], [5.3652, 3.5768, 5.3652], [5.3652, 5.3652, 3.5768], [3.5768, 3.5768, 7.1536], [3.5768, 5.3652, 8.942], [5.3652, 3.5768, 8.942], [5.3652, 5.3652, 7.1536], [3.5768, 7.1536, -0.0], [3.5768, 8.942, 1.7884], [5.3652, 7.1536, 1.7884], [5.3652, 8.942, -0.0], [3.5768, 7.1536, 3.5768], [3.5768, 8.942, 5.3652], [5.3652, 7.1536, 5.3652], [5.3652, 8.942, 3.5768], [3.5768, 7.1536, 7.1536], [3.5768, 8.942, 8.942], [5.3652, 7.1536, 8.942], [5.3652, 8.942, 7.1536], [7.1536, -0.0, -0.0], [7.1536, 1.7884, 1.7884], [8.942, -0.0, 1.7884], [8.942, 1.7884, -0.0], [7.1536, -0.0, 3.5768], [7.1536, 1.7884, 5.3652], [8.942, -0.0, 5.3652], [8.942, 1.7884, 3.5768], [7.1536, -0.0, 7.1536], [7.1536, 1.7884, 8.942], [8.942, -0.0, 8.942], [8.942, 1.7884, 7.1536], [7.1536, 3.5768, -0.0], [7.1536, 5.3652, 1.7884], [8.942, 3.5768, 1.7884], [8.942, 5.3652, -0.0], [7.1536, 3.5768, 3.5768], [7.1536, 5.3652, 5.3652], [8.942, 3.5768, 5.3652], [8.942, 5.3652, 3.5768], [7.1536, 3.5768, 7.1536], [7.1536, 5.3652, 8.942], [8.942, 3.5768, 8.942], [8.942, 5.3652, 7.1536], [7.1536, 7.1536, -0.0], [7.1536, 8.942, 1.7884], [8.942, 7.1536, 1.7884], [8.942, 8.942, -0.0], [7.1536, 7.1536, 3.5768], [7.1536, 8.942, 5.3652], [8.942, 7.1536, 5.3652], [8.942, 8.942, 3.5768], [7.1536, 7.1536, 7.1536], [7.1536, 8.942, 8.942], [8.942, 7.1536, 8.942], [8.942, 8.942, 7.1536]]}}, {"cell": "grain with one I", "site": "in place of one Cu, 12 neighbours at 2.66 Å and the next at 3.61", "energy_from_the_grain_eV": 0.0, "k_mesh": [6, 6, 6], "energy_eV": -717066.9040569415, "stress_GPa": [[-2.1928, 0.0, -0.0], [0.0, -2.1928, 0.0], [-0.0, 0.0, -2.1928]], "total_site_moment_bohr_magnetons": 0.0, "start_made_by": "relaxation in the learned potential PET-OMat", "start_angstrom": {"symbols": ["I", "Cu", "Cu", "Cu", "Cu", "Cu", "Cu", "Cu", "Cu", "Cu", "Cu", "Cu", "Cu", "Cu", "Cu", "Cu", "Cu", "Cu", "Cu", "Cu", "Cu", "Cu", "Cu", "Cu", "Cu", "Cu", "Cu", "Cu", "Cu", "Cu", "Cu", "Cu", "Cu", "Cu", "Cu", "Cu", "Cu", "Cu", "Cu", "Cu", "Cu", "Cu", "Cu", "Cu", "Cu", "Cu", "Cu", "Cu", "Cu", "Cu", "Cu", "Cu", "Cu", "Cu", "Cu", "Cu", "Cu", "Cu", "Cu", "Cu", "Cu", "Cu", "Cu", "Cu", "Cu", "Cu", "Cu", "Cu", "Cu", "Cu", "Cu", "Cu", "Cu", "Cu", "Cu", "Cu", "Cu", "Cu", "Cu", "Cu", "Cu", "Cu", "Cu", "Cu", "Cu", "Cu", "Cu", "Cu", "Cu", "Cu", "Cu", "Cu", "Cu", "Cu", "Cu", "Cu", "Cu", "Cu", "Cu", "Cu", "Cu", "Cu", "Cu", "Cu", "Cu", "Cu", "Cu", "Cu"], "cell": [[10.7304, 0.0, 0.0], [0.0, 10.7304, 0.0], [0.0, 0.0, 10.7304]], "positions": [[0.001141, 0.002503, 0.005775], [0.001141, 1.885673, 1.888945], [1.884311, 0.002503, 1.888945], [1.884311, 1.885673, 0.005775], [0.001141, 0.002503, 3.615284], [0.001141, 1.802808, 5.370975], [1.801447, 0.002503, 5.370975], [1.804534, 1.805896, 3.605746], [0.001141, 0.002503, 7.126667], [0.001141, 1.885673, 8.853005], [1.884311, 0.002503, 8.853005], [1.804534, 1.805896, 7.136204], [0.001141, 3.612011, 0.005775], [0.001141, 5.367703, 1.80608], [1.804534, 3.602474, 1.809168], [1.801447, 5.367703, 0.005775], [0.001141, 3.609725, 3.612997], [0.001141, 5.367703, 5.370975], [1.800632, 3.588879, 5.370975], [1.800632, 5.367703, 3.592151], [0.001141, 3.609725, 7.128953], [0.001141, 5.367703, 8.93587], [1.804534, 3.602474, 8.932782], [1.800632, 5.367703, 7.1498], [0.001141, 7.123395, 0.005775], [0.001141, 8.849733, 1.888945], [1.804534, 7.132932, 1.809168], [1.884311, 8.849733, 0.005775], [0.001141, 7.125681, 3.612997], [0.001141, 8.932598, 5.370975], [1.800632, 7.146528, 5.370975], [1.804534, 8.92951, 3.605746], [0.001141, 7.125681, 7.128953], [0.001141, 8.849733, 8.853005], [1.804534, 7.132932, 8.932782], [1.804534, 8.92951, 7.136204], [3.61065, 0.002503, 0.005775], [3.601112, 1.805896, 1.809168], [5.366341, 0.002503, 1.80608], [5.366341, 1.802808, 0.005775], [3.608363, 0.002503, 3.612997], [3.587517, 1.801993, 5.370975], [5.366341, 0.002503, 5.370975], [5.366341, 1.801993, 3.592151], [3.608363, 0.002503, 7.128953], [3.601112, 1.805896, 8.932782], [5.366341, 0.002503, 8.93587], [5.366341, 1.801993, 7.1498], [3.608363, 3.609725, 0.005775], [3.587517, 5.367703, 1.805265], [5.366341, 3.588879, 1.805265], [5.366341, 5.367703, 0.005775], [3.586651, 3.588013, 3.591285], [3.585393, 5.367703, 5.370975], [5.366341, 3.586755, 5.370975], [5.366341, 5.367703, 3.590027], [3.586651, 3.588013, 7.150665], [3.587517, 5.367703, 8.936685], [5.366341, 3.588879, 8.936685], [5.366341, 5.367703, 7.151923], [3.608363, 7.125681, 0.005775], [3.601112, 8.92951, 1.809168], [5.366341, 7.146528, 1.805265], [5.366341, 8.932598, 0.005775], [3.586651, 7.147393, 3.591285], [3.587517, 8.933413, 5.370975], [5.366341, 7.148651, 5.370975], [5.366341, 8.933413, 3.592151], [3.586651, 7.147393, 7.150665], [3.601112, 8.92951, 8.932782], [5.366341, 7.146528, 8.936685], [5.366341, 8.933413, 7.1498], [7.122033, 0.002503, 0.005775], [7.131571, 1.805896, 1.809168], [8.848372, 0.002503, 1.888945], [8.848372, 1.885673, 0.005775], [7.12432, 0.002503, 3.612997], [7.145166, 1.801993, 5.370975], [8.931236, 0.002503, 5.370975], [8.928148, 1.805896, 3.605746], [7.12432, 0.002503, 7.128953], [7.131571, 1.805896, 8.932782], [8.848372, 0.002503, 8.853005], [8.928148, 1.805896, 7.136204], [7.12432, 3.609725, 0.005775], [7.145166, 5.367703, 1.805265], [8.928148, 3.602474, 1.809168], [8.931236, 5.367703, 0.005775], [7.146032, 3.588013, 3.591285], [7.147289, 5.367703, 5.370975], [8.932051, 3.588879, 5.370975], [8.932051, 5.367703, 3.592151], [7.146032, 3.588013, 7.150665], [7.145166, 5.367703, 8.936685], [8.928148, 3.602474, 8.932782], [8.932051, 5.367703, 7.1498], [7.12432, 7.125681, 0.005775], [7.131571, 8.92951, 1.809168], [8.928148, 7.132932, 1.809168], [8.848372, 8.849733, 0.005775], [7.146032, 7.147393, 3.591285], [7.145166, 8.933413, 5.370975], [8.932051, 7.146528, 5.370975], [8.928148, 8.92951, 3.605746], [7.146032, 7.147393, 7.150665], [7.131571, 8.92951, 8.932782], [8.928148, 7.132932, 8.932782], [8.928148, 8.92951, 7.136204]]}, "relaxed_by_dft_angstrom": {"symbols": ["I", "Cu", "Cu", "Cu", "Cu", "Cu", "Cu", "Cu", "Cu", "Cu", "Cu", "Cu", "Cu", "Cu", "Cu", "Cu", "Cu", "Cu", "Cu", "Cu", "Cu", "Cu", "Cu", "Cu", "Cu", "Cu", "Cu", "Cu", "Cu", "Cu", "Cu", "Cu", "Cu", "Cu", "Cu", "Cu", "Cu", "Cu", "Cu", "Cu", "Cu", "Cu", "Cu", "Cu", "Cu", "Cu", "Cu", "Cu", "Cu", "Cu", "Cu", "Cu", "Cu", "Cu", "Cu", "Cu", "Cu", "Cu", "Cu", "Cu", "Cu", "Cu", "Cu", "Cu", "Cu", "Cu", "Cu", "Cu", "Cu", "Cu", "Cu", "Cu", "Cu", "Cu", "Cu", "Cu", "Cu", "Cu", "Cu", "Cu", "Cu", "Cu", "Cu", "Cu", "Cu", "Cu", "Cu", "Cu", "Cu", "Cu", "Cu", "Cu", "Cu", "Cu", "Cu", "Cu", "Cu", "Cu", "Cu", "Cu", "Cu", "Cu", "Cu", "Cu", "Cu", "Cu", "Cu", "Cu"], "cell": [[10.7304, 0.0, 0.0], [0.0, 10.7304, 0.0], [0.0, 0.0, 10.7304]], "positions": [[0.001141, 0.002503, 0.005775], [0.001141, 1.885673, 1.888945], [1.884311, 0.002503, 1.888945], [1.884311, 1.885673, 0.005775], [0.001141, 0.002503, 3.615283], [0.001141, 1.802808, 5.370975], [1.801446, 0.002503, 5.370975], [1.804534, 1.805896, 3.605746], [0.001141, 0.002503, 7.126667], [0.001141, 1.885673, 8.853005], [1.884311, 0.002503, 8.853005], [1.804534, 1.805896, 7.136204], [0.001141, 3.612011, 0.005775], [0.001141, 5.367703, 1.80608], [1.804534, 3.602474, 1.809168], [1.801446, 5.367703, 0.005775], [0.001141, 3.609725, 3.612997], [0.001141, 5.367703, 5.370975], [1.800631, 3.588879, 5.370975], [1.800631, 5.367703, 3.592151], [0.001141, 3.609725, 7.128953], [0.001141, 5.367703, 8.93587], [1.804534, 3.602474, 8.932782], [1.800631, 5.367703, 7.1498], [0.001141, 7.123395, 0.005775], [0.001141, 8.849733, 1.888945], [1.804534, 7.132932, 1.809168], [1.884311, 8.849733, 0.005775], [0.001141, 7.125681, 3.612997], [0.001141, 8.932598, 5.370975], [1.800631, 7.146528, 5.370975], [1.804534, 8.92951, 3.605746], [0.001141, 7.125681, 7.128953], [0.001141, 8.849733, 8.853005], [1.804534, 7.132932, 8.932782], [1.804534, 8.92951, 7.136204], [3.61065, 0.002503, 0.005775], [3.601112, 1.805896, 1.809168], [5.366341, 0.002503, 1.80608], [5.366341, 1.802808, 0.005775], [3.608363, 0.002503, 3.612997], [3.587517, 1.801993, 5.370975], [5.366341, 0.002503, 5.370975], [5.366341, 1.801993, 3.592151], [3.608363, 0.002503, 7.128953], [3.601112, 1.805896, 8.932782], [5.366341, 0.002503, 8.93587], [5.366341, 1.801993, 7.1498], [3.608363, 3.609725, 0.005775], [3.587517, 5.367703, 1.805265], [5.366341, 3.588879, 1.805265], [5.366341, 5.367703, 0.005775], [3.586651, 3.588013, 3.591285], [3.585393, 5.367703, 5.370975], [5.366341, 3.586755, 5.370975], [5.366341, 5.367703, 3.590027], [3.586651, 3.588013, 7.150665], [3.587517, 5.367703, 8.936685], [5.366341, 3.588879, 8.936685], [5.366341, 5.367703, 7.151923], [3.608363, 7.125681, 0.005775], [3.601112, 8.92951, 1.809168], [5.366341, 7.146528, 1.805265], [5.366341, 8.932598, 0.005775], [3.586651, 7.147393, 3.591285], [3.587517, 8.933413, 5.370975], [5.366341, 7.148651, 5.370975], [5.366341, 8.933413, 3.592151], [3.586651, 7.147393, 7.150665], [3.601112, 8.92951, 8.932782], [5.366341, 7.146528, 8.936685], [5.366341, 8.933413, 7.1498], [7.122033, 0.002503, 0.005775], [7.13157, 1.805896, 1.809168], [8.848371, 0.002503, 1.888945], [8.848371, 1.885673, 0.005775], [7.124319, 0.002503, 3.612997], [7.145166, 1.801993, 5.370975], [8.931236, 0.002503, 5.370975], [8.928148, 1.805896, 3.605746], [7.124319, 0.002503, 7.128953], [7.13157, 1.805896, 8.932782], [8.848371, 0.002503, 8.853005], [8.928148, 1.805896, 7.136204], [7.124319, 3.609725, 0.005775], [7.145166, 5.367703, 1.805265], [8.928148, 3.602474, 1.809168], [8.931236, 5.367703, 0.005775], [7.146031, 3.588013, 3.591285], [7.147289, 5.367703, 5.370975], [8.932051, 3.588879, 5.370975], [8.932051, 5.367703, 3.592151], [7.146031, 3.588013, 7.150665], [7.145166, 5.367703, 8.936685], [8.928148, 3.602474, 8.932782], [8.932051, 5.367703, 7.1498], [7.124319, 7.125681, 0.005775], [7.13157, 8.92951, 1.809168], [8.928148, 7.132932, 1.809168], [8.848371, 8.849733, 0.005775], [7.146031, 7.147393, 3.591285], [7.145166, 8.933413, 5.370975], [8.932051, 7.146528, 5.370975], [8.928148, 8.92951, 3.605746], [7.146031, 7.147393, 7.150665], [7.13157, 8.92951, 8.932782], [8.928148, 7.132932, 8.932782], [8.928148, 8.92951, 7.136204]]}}, {"cell": "clean Σ5(210) tilt boundary", "dft_version": "0.2.0", "k_mesh": [5, 4, 2], "energy_eV": -583541.2245810655, "stress_GPa": [[1.6863, 0.0022, -0.0422], [0.0022, 2.2322, -0.0148], [-0.0422, -0.0148, 0.4077]], "total_site_moment_bohr_magnetons": 0.0, "start_made_by": "relaxation in the learned potential PET-OMat", "start_angstrom": {"symbols": ["Cu", "Cu", "Cu", "Cu", "Cu", "Cu", "Cu", "Cu", "Cu", "Cu", "Cu", "Cu", "Cu", "Cu", "Cu", "Cu", "Cu", "Cu", "Cu", "Cu", "Cu", "Cu", "Cu", "Cu", "Cu", "Cu", "Cu", "Cu", "Cu", "Cu", "Cu", "Cu", "Cu", "Cu", "Cu", "Cu", "Cu", "Cu", "Cu", "Cu", "Cu", "Cu", "Cu", "Cu", "Cu", "Cu", "Cu", "Cu", "Cu", "Cu", "Cu", "Cu", "Cu", "Cu", "Cu", "Cu", "Cu", "Cu", "Cu", "Cu", "Cu", "Cu", "Cu", "Cu", "Cu", "Cu", "Cu", "Cu", "Cu", "Cu", "Cu", "Cu", "Cu", "Cu", "Cu", "Cu", "Cu", "Cu", "Cu", "Cu", "Cu", "Cu", "Cu", "Cu", "Cu", "Cu", "Cu", "Cu"], "cell": [[7.1536, 0.0, 0.0], [0.0, 7.997968, -0.0], [1.758593, 0.866447, 18.300013]], "positions": [[3.562939, 0.94351, 14.136372], [5.345896, 2.512504, 15.267033], [3.558247, 4.099285, 15.811182], [3.557075, 1.659672, 16.693875], [5.344671, 3.305756, 17.542357], [7.162472, 0.019972, 0.011272], [1.796867, 1.599619, 0.7802], [3.584463, 3.245703, 1.628682], [3.583291, 0.806091, 2.511375], [1.795642, 2.392871, 3.055524], [1.790199, 7.960849, 4.186185], [5.35631, 2.478692, 12.999108], [3.5673, 4.066663, 12.468196], [3.568505, 1.630725, 11.571535], [5.35801, 3.269943, 10.727348], [1.781552, 0.850951, 9.980081], [3.570769, 2.452688, 9.161279], [5.359986, 4.054424, 8.342476], [1.783528, 1.635432, 7.595209], [3.573033, 3.27465, 6.751022], [3.574239, 0.838712, 5.854361], [1.785228, 2.426683, 5.32345], [5.351339, 4.942494, 14.136372], [7.134296, 6.511488, 15.267033], [5.346647, 8.098268, 15.811182], [5.345475, 5.658656, 16.693875], [7.133071, 7.30474, 17.542357], [1.797272, 4.018956, 0.011272], [3.585267, 5.598603, 0.7802], [5.372863, 7.244687, 1.628682], [5.371691, 4.805074, 2.511375], [3.584042, 6.391855, 3.055524], [3.578599, 3.961865, 4.186185], [7.14471, 6.477676, 12.999108], [5.3557, 8.065647, 12.468196], [5.356905, 5.629709, 11.571535], [7.14641, 7.268927, 10.727348], [3.569952, 4.849935, 9.980081], [5.359169, 6.451671, 9.161279], [7.148386, 8.053408, 8.342476], [3.571928, 5.634416, 7.595209], [5.361433, 7.273634, 6.751022], [5.362639, 4.837696, 5.854361], [3.573628, 6.425667, 5.32345], [7.139739, 0.94351, 14.136372], [1.769096, 2.512504, 15.267033], [7.135047, 4.099285, 15.811182], [7.133875, 1.659672, 16.693875], [1.767871, 3.305756, 17.542357], [3.585672, 0.019972, 0.011272], [5.373667, 1.599619, 0.7802], [7.161263, 3.245703, 1.628682], [7.160091, 0.806091, 2.511375], [5.372442, 2.392871, 3.055524], [5.366999, 7.960849, 4.186185], [1.77951, 2.478692, 12.999108], [7.1441, 4.066663, 12.468196], [7.145305, 1.630725, 11.571535], [1.78121, 3.269943, 10.727348], [5.358352, 0.850951, 9.980081], [7.147569, 2.452688, 9.161279], [1.783186, 4.054424, 8.342476], [5.360328, 1.635432, 7.595209], [7.149833, 3.27465, 6.751022], [7.151039, 0.838712, 5.854361], [5.362028, 2.426683, 5.32345], [1.774539, 4.942494, 14.136372], [3.557496, 6.511488, 15.267033], [1.769847, 8.098268, 15.811182], [1.768675, 5.658656, 16.693875], [3.556271, 7.30474, 17.542357], [5.374072, 4.018956, 0.011272], [7.162067, 5.598603, 0.7802], [1.796063, 7.244687, 1.628682], [1.794891, 4.805074, 2.511375], [7.160842, 6.391855, 3.055524], [7.155399, 3.961865, 4.186185], [3.56791, 6.477676, 12.999108], [1.7789, 8.065647, 12.468196], [1.780105, 5.629709, 11.571535], [3.56961, 7.268927, 10.727348], [7.146752, 4.849935, 9.980081], [1.782369, 6.451671, 9.161279], [3.571586, 8.053408, 8.342476], [7.148728, 5.634416, 7.595209], [1.784633, 7.273634, 6.751022], [1.785839, 4.837696, 5.854361], [7.150428, 6.425667, 5.32345]]}, "relaxed_by_dft_angstrom": {"symbols": ["Cu", "Cu", "Cu", "Cu", "Cu", "Cu", "Cu", "Cu", "Cu", "Cu", "Cu", "Cu", "Cu", "Cu", "Cu", "Cu", "Cu", "Cu", "Cu", "Cu", "Cu", "Cu", "Cu", "Cu", "Cu", "Cu", "Cu", "Cu", "Cu", "Cu", "Cu", "Cu", "Cu", "Cu", "Cu", "Cu", "Cu", "Cu", "Cu", "Cu", "Cu", "Cu", "Cu", "Cu", "Cu", "Cu", "Cu", "Cu", "Cu", "Cu", "Cu", "Cu", "Cu", "Cu", "Cu", "Cu", "Cu", "Cu", "Cu", "Cu", "Cu", "Cu", "Cu", "Cu", "Cu", "Cu", "Cu", "Cu", "Cu", "Cu", "Cu", "Cu", "Cu", "Cu", "Cu", "Cu", "Cu", "Cu", "Cu", "Cu", "Cu", "Cu", "Cu", "Cu", "Cu", "Cu", "Cu", "Cu"], "cell": [[7.1536, 0.0, 0.0], [0.0, 7.997968, 0.0], [1.758593, 0.866447, 18.300013]], "positions": [[3.562939, 0.94351, 14.136372], [5.345896, 2.512504, 15.267033], [3.558247, 4.099284, 15.811182], [3.557075, 1.659672, 16.693875], [5.344671, 3.305756, 17.542357], [7.162473, 0.019972, 0.011272], [1.796867, 1.599619, 0.7802], [3.584463, 3.245703, 1.628682], [3.583291, 0.806091, 2.511375], [1.795642, 2.392871, 3.055524], [1.790199, 7.960849, 4.186185], [5.35631, 2.478692, 12.999108], [3.5673, 4.066663, 12.468196], [3.568505, 1.630725, 11.571535], [5.35801, 3.269943, 10.727348], [1.781552, 0.850951, 9.980081], [3.570769, 2.452687, 9.161279], [5.359986, 4.054424, 8.342476], [1.783528, 1.635432, 7.595209], [3.573033, 3.27465, 6.751022], [3.574239, 0.838712, 5.854361], [1.785228, 2.426683, 5.32345], [5.351339, 4.942494, 14.136372], [7.134296, 6.511488, 15.267033], [5.346647, 8.098268, 15.811182], [5.345475, 5.658656, 16.693875], [7.133071, 7.30474, 17.542357], [1.797273, 4.018956, 0.011272], [3.585267, 5.598603, 0.7802], [5.372863, 7.244687, 1.628682], [5.371691, 4.805075, 2.511375], [3.584042, 6.391855, 3.055524], [3.578599, 3.961865, 4.186185], [7.14471, 6.477676, 12.999108], [5.3557, 8.065647, 12.468196], [5.356905, 5.629709, 11.571535], [7.14641, 7.268927, 10.727348], [3.569952, 4.849935, 9.980081], [5.359169, 6.451672, 9.161279], [7.148386, 8.053408, 8.342476], [3.571928, 5.634416, 7.595209], [5.361433, 7.273634, 6.751022], [5.362639, 4.837696, 5.854361], [3.573628, 6.425667, 5.32345], [7.139739, 0.94351, 14.136372], [1.769096, 2.512504, 15.267033], [7.135047, 4.099284, 15.811182], [7.133875, 1.659672, 16.693875], [1.767871, 3.305756, 17.542357], [3.585673, 0.019972, 0.011272], [5.373667, 1.599619, 0.7802], [7.161263, 3.245703, 1.628682], [7.160091, 0.806091, 2.511375], [5.372442, 2.392871, 3.055524], [5.366999, 7.960849, 4.186185], [1.77951, 2.478692, 12.999108], [7.1441, 4.066663, 12.468196], [7.145305, 1.630725, 11.571535], [1.78121, 3.269943, 10.727348], [5.358352, 0.850951, 9.980081], [7.147569, 2.452687, 9.161279], [1.783186, 4.054424, 8.342476], [5.360328, 1.635432, 7.595209], [7.149833, 3.27465, 6.751022], [7.151039, 0.838712, 5.854361], [5.362028, 2.426683, 5.32345], [1.774539, 4.942494, 14.136372], [3.557496, 6.511488, 15.267033], [1.769847, 8.098268, 15.811182], [1.768675, 5.658656, 16.693875], [3.556271, 7.30474, 17.542357], [5.374073, 4.018956, 0.011272], [7.162067, 5.598603, 0.7802], [1.796063, 7.244687, 1.628682], [1.794891, 4.805075, 2.511375], [7.160842, 6.391855, 3.055524], [7.155399, 3.961865, 4.186185], [3.56791, 6.477676, 12.999108], [1.7789, 8.065647, 12.468196], [1.780105, 5.629709, 11.571535], [3.56961, 7.268927, 10.727348], [7.146752, 4.849935, 9.980081], [1.782369, 6.451672, 9.161279], [3.571586, 8.053408, 8.342476], [7.148728, 5.634416, 7.595209], [1.784633, 7.273634, 6.751022], [1.785839, 4.837696, 5.854361], [7.150428, 6.425667, 5.32345]]}}, {"cell": "Σ5(210) tilt boundary with one I", "site": "in place of one Cu, 0.1 Å from site 3, 12 neighbours at 2.73–2.85 Å and the next at 3.58", "energy_from_the_grain_eV": -1.494, "k_mesh": [5, 4, 2], "energy_eV": -584436.2193941385, "stress_GPa": [[-0.4137, -0.0182, -0.0631], [-0.0182, 0.0569, 0.0477], [-0.0631, 0.0477, -2.4639]], "total_site_moment_bohr_magnetons": 0.0, "start_made_by": "relaxation in the learned potential PET-OMat", "start_angstrom": {"symbols": ["Cu", "Cu", "Cu", "Cu", "Cu", "Cu", "Cu", "Cu", "Cu", "Cu", "Cu", "Cu", "Cu", "Cu", "Cu", "Cu", "Cu", "Cu", "Cu", "Cu", "Cu", "Cu", "Cu", "Cu", "Cu", "Cu", "Cu", "Cu", "Cu", "Cu", "Cu", "Cu", "Cu", "Cu", "Cu", "Cu", "Cu", "Cu", "Cu", "Cu", "Cu", "Cu", "Cu", "Cu", "Cu", "Cu", "Cu", "Cu", "Cu", "Cu", "Cu", "Cu", "Cu", "Cu", "Cu", "Cu", "Cu", "Cu", "Cu", "Cu", "Cu", "Cu", "Cu", "Cu", "Cu", "Cu", "Cu", "Cu", "Cu", "Cu", "Cu", "Cu", "Cu", "Cu", "Cu", "Cu", "I", "Cu", "Cu", "Cu", "Cu", "Cu", "Cu", "Cu", "Cu", "Cu", "Cu", "Cu"], "cell": [[7.1536, 0.0, 0.0], [0.0, 7.997968, 0.0], [1.758593, 0.866447, 18.300013]], "positions": [[3.562021, 0.930779, 14.139376], [5.34693, 2.492571, 15.255106], [3.558858, 4.084933, 15.755125], [3.555293, 1.656863, 16.666268], [5.345244, 3.306557, 17.48928], [7.163136, 0.034735, -0.020898], [1.802222, 1.610884, 0.734291], [3.584289, 3.24643, 1.537074], [3.583439, 0.774419, 2.452496], [1.891732, 2.365975, 3.026338], [1.79757, 7.998417, 4.191675], [5.353783, 2.458568, 13.009476], [3.567162, 4.048482, 12.501381], [3.568704, 1.6093, 11.607121], [5.357289, 3.262617, 10.774325], [1.78058, 0.84521, 10.029025], [3.57034, 2.445527, 9.231931], [5.358359, 4.054633, 8.432819], [1.787463, 1.63978, 7.657495], [3.572637, 3.265921, 6.853608], [3.573179, 0.79903, 5.924229], [1.876277, 2.389117, 5.368004], [5.35113, 4.940248, 14.129483], [7.135399, 6.505194, 15.256416], [5.347177, 8.087641, 15.78386], [5.34604, 5.654918, 16.651836], [7.139258, 7.31961, 17.508974], [1.798257, 4.021312, -0.077707], [3.58554, 5.63706, 0.707127], [5.365173, 7.27067, 1.588003], [5.304523, 4.836475, 2.307798], [3.584684, 6.397771, 3.049009], [3.578911, 4.029706, 4.190289], [7.143692, 6.460773, 13.00288], [5.355411, 8.045239, 12.500934], [5.357403, 5.617686, 11.593347], [7.145806, 7.263257, 10.754126], [3.569605, 4.848064, 10.03145], [5.362886, 6.460284, 9.205578], [7.148023, 8.062505, 8.385865], [3.571776, 5.669612, 7.672814], [5.35318, 7.291318, 6.798652], [5.293933, 4.860325, 6.060014], [3.57262, 6.423168, 5.333659], [7.141684, 0.932715, 14.139865], [1.769543, 2.493482, 15.249191], [7.135944, 4.085461, 15.754921], [7.136692, 1.65675, 16.666403], [1.76842, 3.301309, 17.479541], [3.586216, 0.037266, -0.037162], [5.369219, 1.610803, 0.734582], [7.162182, 3.208101, 1.497345], [7.160445, 0.848477, 2.46662], [5.275992, 2.365557, 3.025982], [5.360055, 7.997363, 4.191873], [1.781373, 2.458012, 13.005514], [7.143738, 4.047169, 12.507712], [7.144245, 1.609597, 11.61176], [1.780608, 3.262921, 10.772374], [5.358537, 0.844998, 10.028616], [7.146636, 2.438554, 9.242942], [1.783367, 4.055246, 8.432004], [5.355127, 1.639369, 7.656786], [7.148191, 3.227528, 6.897432], [7.150396, 0.868356, 5.913716], [5.269869, 2.388507, 5.367046], [1.775715, 4.941011, 14.125637], [3.557221, 6.504757, 15.256405], [1.770332, 8.086864, 15.788737], [1.769044, 5.655271, 16.653805], [3.551307, 7.3199, 17.508668], [5.374252, 4.020871, -0.077647], [7.162567, 5.619157, 0.734968], [1.804755, 7.270628, 1.588074], [1.863282, 4.836441, 2.309236], [7.161513, 6.5065, 3.017144], [7.155367, 4.046289, 4.184428], [3.568043, 6.459332, 13.002841], [1.778492, 8.044059, 12.499444], [1.778923, 5.617568, 11.593184], [3.569335, 7.26327, 10.756578], [7.14618, 4.84646, 10.030207], [1.777633, 6.46028, 9.2055], [3.571179, 8.067323, 8.398475], [7.147397, 5.649377, 7.646365], [1.791686, 7.291633, 6.798907], [1.852067, 4.860819, 6.06099], [7.150505, 6.524744, 5.364772]]}, "relaxed_by_dft_angstrom": {"symbols": ["Cu", "Cu", "Cu", "Cu", "Cu", "Cu", "Cu", "Cu", "Cu", "Cu", "Cu", "Cu", "Cu", "Cu", "Cu", "Cu", "Cu", "Cu", "Cu", "Cu", "Cu", "Cu", "Cu", "Cu", "Cu", "Cu", "Cu", "Cu", "Cu", "Cu", "Cu", "Cu", "Cu", "Cu", "Cu", "Cu", "Cu", "Cu", "Cu", "Cu", "Cu", "Cu", "Cu", "Cu", "Cu", "Cu", "Cu", "Cu", "Cu", "Cu", "Cu", "Cu", "Cu", "Cu", "Cu", "Cu", "Cu", "Cu", "Cu", "Cu", "Cu", "Cu", "Cu", "Cu", "Cu", "Cu", "Cu", "Cu", "Cu", "Cu", "Cu", "Cu", "Cu", "Cu", "Cu", "Cu", "I", "Cu", "Cu", "Cu", "Cu", "Cu", "Cu", "Cu", "Cu", "Cu", "Cu", "Cu"], "cell": [[7.1536, 0.0, 0.0], [0.0, 7.997968, 0.0], [1.758593, 0.866447, 18.300013]], "positions": [[3.560369, 0.923288, 14.13758], [5.348173, 2.492663, 15.253516], [3.558452, 4.083582, 15.75927], [3.556923, 1.656759, 16.658057], [5.344769, 3.307619, 17.488013], [7.162743, 0.036712, -0.027374], [1.801371, 1.612454, 0.731249], [3.584201, 3.24862, 1.537577], [3.58349, 0.778063, 2.445654], [1.892805, 2.364903, 3.024276], [1.792987, 8.008801, 4.19122], [5.354897, 2.449456, 13.013013], [3.567638, 4.041082, 12.497094], [3.569533, 1.607267, 11.608573], [5.356551, 3.258512, 10.77857], [1.782753, 0.843935, 10.032709], [3.571173, 2.449064, 9.231809], [5.358816, 4.057053, 8.438066], [1.789479, 1.643843, 7.661014], [3.572855, 3.27134, 6.848267], [3.573689, 0.803477, 5.924755], [1.871997, 2.388976, 5.372123], [5.354168, 4.932153, 14.126869], [7.136725, 6.502208, 15.253552], [5.348459, 8.086028, 15.788997], [5.346386, 5.657798, 16.647098], [7.138527, 7.317615, 17.509527], [1.79753, 4.022207, -0.084698], [3.584694, 5.63822, 0.704542], [5.365138, 7.273458, 1.58959], [5.303001, 4.84011, 2.296244], [3.583886, 6.401684, 3.049345], [3.577646, 4.030128, 4.193252], [7.145137, 6.454679, 13.003741], [5.356637, 8.038277, 12.48997], [5.357084, 5.614129, 11.597756], [7.145541, 7.259511, 10.752927], [3.569902, 4.847866, 10.036632], [5.362033, 6.460829, 9.207513], [7.148017, 8.064629, 8.388592], [3.571067, 5.672341, 7.67645], [5.351832, 7.294081, 6.796735], [5.296986, 4.865005, 6.072863], [3.572529, 6.422802, 5.333912], [7.142958, 0.927316, 14.140772], [1.766874, 2.493435, 15.245206], [7.135639, 4.0845, 15.768651], [7.134702, 1.655351, 16.662913], [1.769001, 3.298759, 17.474607], [3.585583, 0.040214, -0.037572], [5.368666, 1.614896, 0.731419], [7.162216, 3.211031, 1.487411], [7.159656, 0.848087, 2.440332], [5.274485, 2.36466, 3.024093], [5.363064, 8.007847, 4.192267], [1.781852, 2.452161, 13.00549], [7.144379, 4.040124, 12.498473], [7.144642, 1.607385, 11.614149], [1.782628, 3.259524, 10.773154], [5.356745, 0.843979, 10.030533], [7.146908, 2.437499, 9.248655], [1.783784, 4.057122, 8.435144], [5.354012, 1.643841, 7.659592], [7.149106, 3.2313, 6.911269], [7.150091, 0.866883, 5.940156], [5.274431, 2.388736, 5.371679], [1.772465, 4.934034, 14.126021], [3.557042, 6.50313, 15.252917], [1.769666, 8.085475, 15.799014], [1.769246, 5.65689, 16.650338], [3.55267, 7.319959, 17.507165], [5.374926, 4.022552, -0.080601], [7.163449, 5.62325, 0.73314], [1.803891, 7.272489, 1.589123], [1.865115, 4.838805, 2.297792], [7.161229, 6.512152, 3.018655], [7.152719, 4.04042, 4.179625], [3.566345, 6.45202, 13.002989], [1.777534, 8.037288, 12.489861], [1.779275, 5.613802, 11.596381], [3.569794, 7.260217, 10.757598], [7.146214, 4.846652, 10.035634], [1.778244, 6.460891, 9.207157], [3.571385, 8.069952, 8.396905], [7.148016, 5.655105, 7.651456], [1.793267, 7.294884, 6.79629], [1.848588, 4.865295, 6.073163], [7.151117, 6.530538, 5.366282]]}}, {"cell": "Σ5(210) tilt boundary with one I", "site": "in place of one Cu, 0.3 Å from site 1, with like sites only 2.27 Å apart, 10 neighbours at 2.41–3.02 Å and the next at 3.45", "energy_from_the_grain_eV": -1.437, "k_mesh": [5, 4, 2], "energy_eV": -584436.1580037241, "stress_GPa": [[-0.6406, -0.027, -0.0618], [-0.027, -0.315, -0.1484], [-0.0618, -0.1484, -2.5005]], "total_site_moment_bohr_magnetons": 0.0, "start_made_by": "relaxation in the learned potential PET-OMat", "start_angstrom": {"symbols": ["Cu", "Cu", "Cu", "Cu", "Cu", "Cu", "Cu", "Cu", "Cu", "Cu", "Cu", "Cu", "Cu", "Cu", "Cu", "Cu", "Cu", "Cu", "Cu", "Cu", "Cu", "Cu", "Cu", "I", "Cu", "Cu", "Cu", "Cu", "Cu", "Cu", "Cu", "Cu", "Cu", "Cu", "Cu", "Cu", "Cu", "Cu", "Cu", "Cu", "Cu", "Cu", "Cu", "Cu", "Cu", "Cu", "Cu", "Cu", "Cu", "Cu", "Cu", "Cu", "Cu", "Cu", "Cu", "Cu", "Cu", "Cu", "Cu", "Cu", "Cu", "Cu", "Cu", "Cu", "Cu", "Cu", "Cu", "Cu", "Cu", "Cu", "Cu", "Cu", "Cu", "Cu", "Cu", "Cu", "Cu", "Cu", "Cu", "Cu", "Cu", "Cu", "Cu", "Cu", "Cu", "Cu", "Cu", "Cu"], "cell": [[7.1536, 0.0, 0.0], [0.0, 7.997968, 0.0], [1.758593, 0.866447, 18.300013]], "positions": [[3.565097, 0.871929, 14.109924], [5.256554, 2.613217, 15.279961], [3.558014, 4.217732, 15.932379], [3.556048, 1.810246, 16.829555], [5.358449, 3.397589, 17.587047], [7.163141, 0.128601, 0.111867], [1.795504, 1.703886, 0.856702], [3.584316, 3.337704, 1.67259], [3.578127, 0.908907, 2.603152], [1.794203, 2.50226, 3.090206], [1.791951, 7.974788, 4.220614], [5.257348, 2.38232, 12.978168], [3.568436, 3.976889, 12.295939], [3.569099, 1.505917, 11.502991], [5.366509, 3.158234, 10.687753], [1.777447, 0.759862, 9.938103], [3.571793, 2.364423, 9.13026], [5.370922, 3.978102, 8.322655], [1.783098, 1.570405, 7.581745], [3.575065, 3.219319, 6.750144], [3.575618, 0.792919, 5.859111], [1.789729, 2.381156, 5.336279], [5.173787, 4.774934, 14.028935], [7.131308, 6.781543, 15.098253], [5.213682, 8.280715, 15.972149], [5.330746, 5.73297, 16.77722], [7.132496, 7.433305, 17.686439], [1.795774, 4.104457, 0.083958], [3.581449, 5.685436, 0.836949], [5.373914, 7.35223, 1.713224], [5.370563, 4.90426, 2.586152], [3.575667, 6.486925, 3.079712], [3.578767, 3.981297, 4.213452], [7.147728, 6.220028, 12.767973], [5.381909, 7.974529, 12.401739], [5.310718, 5.524796, 11.480351], [7.147473, 7.193919, 10.640703], [3.570912, 4.75062, 9.892331], [5.358605, 6.372512, 9.111325], [7.148929, 7.98541, 8.297725], [3.572563, 5.566761, 7.566206], [5.35954, 7.220227, 6.735675], [5.36426, 4.789877, 5.860327], [3.573962, 6.378246, 5.326457], [7.141642, 1.404454, 14.160086], [1.858446, 2.618603, 15.280087], [7.133299, 4.110112, 15.793646], [7.132938, 1.794003, 16.750339], [1.752306, 3.398024, 17.587232], [3.582507, 0.127706, 0.114175], [5.372828, 1.687243, 0.837915], [7.158914, 3.337151, 1.67263], [7.162927, 0.907996, 2.606195], [5.370973, 2.495736, 3.07768], [5.3654, 7.971395, 4.21972], [1.878393, 2.382337, 12.978836], [7.144499, 3.855135, 12.473946], [7.146299, 1.530448, 11.560785], [1.774304, 3.158004, 10.687322], [5.364265, 0.760534, 9.937172], [7.148028, 2.36605, 9.141168], [1.773595, 3.977529, 8.321348], [5.362208, 1.571476, 7.579032], [7.148706, 3.215281, 6.741593], [7.150547, 0.79514, 5.8484], [5.358254, 2.380615, 5.327657], [1.955288, 4.778412, 14.024992], [3.554804, 6.56968, 15.267002], [1.898591, 8.28373, 15.965368], [1.779908, 5.732912, 16.776783], [3.553496, 7.380687, 17.610992], [5.373061, 4.100459, 0.076824], [7.163127, 5.686009, 0.840276], [1.792582, 7.345695, 1.685729], [1.793852, 4.900569, 2.571734], [7.166496, 6.484453, 3.088987], [7.155563, 3.978907, 4.212209], [3.569357, 6.421671, 12.966879], [1.756143, 7.974243, 12.404627], [1.829007, 5.525056, 11.479152], [3.570768, 7.171485, 10.674277], [7.147743, 4.757429, 9.97438], [1.784688, 6.372453, 9.110902], [3.572622, 7.981893, 8.315442], [7.149504, 5.564627, 7.589494], [1.787436, 7.220941, 6.735931], [1.784931, 4.789804, 5.859561], [7.150727, 6.376211, 5.338799]]}, "relaxed_by_dft_angstrom": {"symbols": ["Cu", "Cu", "Cu", "Cu", "Cu", "Cu", "Cu", "Cu", "Cu", "Cu", "Cu", "Cu", "Cu", "Cu", "Cu", "Cu", "Cu", "Cu", "Cu", "Cu", "Cu", "Cu", "Cu", "I", "Cu", "Cu", "Cu", "Cu", "Cu", "Cu", "Cu", "Cu", "Cu", "Cu", "Cu", "Cu", "Cu", "Cu", "Cu", "Cu", "Cu", "Cu", "Cu", "Cu", "Cu", "Cu", "Cu", "Cu", "Cu", "Cu", "Cu", "Cu", "Cu", "Cu", "Cu", "Cu", "Cu", "Cu", "Cu", "Cu", "Cu", "Cu", "Cu", "Cu", "Cu", "Cu", "Cu", "Cu", "Cu", "Cu", "Cu", "Cu", "Cu", "Cu", "Cu", "Cu", "Cu", "Cu", "Cu", "Cu", "Cu", "Cu", "Cu", "Cu", "Cu", "Cu", "Cu", "Cu"], "cell": [[7.1536, 0.0, 0.0], [0.0, 7.997968, 0.0], [1.758593, 0.866447, 18.300013]], "positions": [[3.564756, 0.870609, 14.112958], [5.266741, 2.606268, 15.280099], [3.55902, 4.212302, 15.936896], [3.555811, 1.808536, 16.824902], [5.358313, 3.395489, 17.588972], [7.162385, 0.126619, 0.116275], [1.795265, 1.704653, 0.856141], [3.583968, 3.337753, 1.677714], [3.577334, 0.912768, 2.594586], [1.793471, 2.501697, 3.094485], [1.791516, 7.984139, 4.222822], [5.261612, 2.380836, 12.979009], [3.567928, 3.975312, 12.291103], [3.568944, 1.508626, 11.504863], [5.361755, 3.158217, 10.683765], [1.777529, 0.759817, 9.932984], [3.571423, 2.363649, 9.12651], [5.372028, 3.97922, 8.318893], [1.781826, 1.57498, 7.579892], [3.575869, 3.223559, 6.748492], [3.574823, 0.798218, 5.867232], [1.790142, 2.389252, 5.336412], [5.159883, 4.760209, 14.024853], [7.13061, 6.762612, 15.09969], [5.21458, 8.273673, 15.987069], [5.327333, 5.733179, 16.784989], [7.133724, 7.430127, 17.700083], [1.795671, 4.103016, 0.086855], [3.582437, 5.68698, 0.843776], [5.373094, 7.351122, 1.72511], [5.371374, 4.907004, 2.583015], [3.570242, 6.486218, 3.086891], [3.577409, 3.988901, 4.216581], [7.146174, 6.21785, 12.756337], [5.378383, 7.974913, 12.379724], [5.308122, 5.52494, 11.475269], [7.146648, 7.192755, 10.632476], [3.570824, 4.75004, 9.886441], [5.357036, 6.375041, 9.107087], [7.148359, 7.985247, 8.290439], [3.573007, 5.570712, 7.565478], [5.359512, 7.224698, 6.731658], [5.364579, 4.795513, 5.867253], [3.576218, 6.385312, 5.327486], [7.142427, 1.392602, 14.151698], [1.849286, 2.612391, 15.279343], [7.132341, 4.100559, 15.835446], [7.134188, 1.787646, 16.753943], [1.752834, 3.395666, 17.587868], [3.583783, 0.127232, 0.118854], [5.372357, 1.688222, 0.842542], [7.158938, 3.337863, 1.675454], [7.163442, 0.912082, 2.59225], [5.372011, 2.499338, 3.082626], [5.365829, 7.981081, 4.219192], [1.874632, 2.379961, 12.979619], [7.145583, 3.855137, 12.445367], [7.146572, 1.531901, 11.554339], [1.778589, 3.156797, 10.684089], [5.363877, 0.76084, 9.934634], [7.148482, 2.366829, 9.140289], [1.772505, 3.978564, 8.317807], [5.363232, 1.576203, 7.579148], [7.147881, 3.218451, 6.738653], [7.150956, 0.798648, 5.855079], [5.357716, 2.384381, 5.327535], [1.971075, 4.764282, 14.023745], [3.556675, 6.562439, 15.266869], [1.898902, 8.276411, 15.978657], [1.783997, 5.733323, 16.783275], [3.552995, 7.376593, 17.613972], [5.373522, 4.100546, 0.087966], [7.162197, 5.68823, 0.846584], [1.792845, 7.345502, 1.689793], [1.792021, 4.89934, 2.561827], [7.171269, 6.486263, 3.096012], [7.155525, 3.984998, 4.214447], [3.568683, 6.423709, 12.964944], [1.760052, 7.974923, 12.379316], [1.830576, 5.524533, 11.475374], [3.571286, 7.17059, 10.672151], [7.147626, 4.756769, 9.970538], [1.786019, 6.375463, 9.108433], [3.572502, 7.983491, 8.309966], [7.149052, 5.56879, 7.591021], [1.787068, 7.224247, 6.731846], [1.784658, 4.79822, 5.865597], [7.148504, 6.380059, 5.340025]]}}, {"cell": "Σ5(210) tilt boundary with one I", "site": "in place of one Cu, 0.6 Å from site 2, 5 neighbours at 2.59–2.65 Å and the next at 2.86", "energy_from_the_grain_eV": -1.106, "k_mesh": [5, 4, 2], "energy_eV": -584435.8757009937, "stress_GPa": [[-0.5204, -0.0096, -0.0603], [-0.0096, -0.2768, 0.3402], [-0.0603, 0.3402, -1.9852]], "total_site_moment_bohr_magnetons": 0.0, "start_made_by": "relaxation in the learned potential PET-OMat", "start_angstrom": {"symbols": ["Cu", "Cu", "Cu", "Cu", "Cu", "Cu", "Cu", "Cu", "Cu", "Cu", "Cu", "Cu", "Cu", "Cu", "Cu", "Cu", "Cu", "Cu", "Cu", "Cu", "Cu", "Cu", "Cu", "Cu", "Cu", "Cu", "Cu", "Cu", "Cu", "Cu", "Cu", "Cu", "Cu", "Cu", "Cu", "Cu", "Cu", "Cu", "Cu", "Cu", "Cu", "Cu", "Cu", "Cu", "Cu", "Cu", "Cu", "Cu", "Cu", "Cu", "Cu", "Cu", "I", "Cu", "Cu", "Cu", "Cu", "Cu", "Cu", "Cu", "Cu", "Cu", "Cu", "Cu", "Cu", "Cu", "Cu", "Cu", "Cu", "Cu", "Cu", "Cu", "Cu", "Cu", "Cu", "Cu", "Cu", "Cu", "Cu", "Cu", "Cu", "Cu", "Cu", "Cu", "Cu", "Cu", "Cu", "Cu"], "cell": [[7.1536, 0.0, 0.0], [0.0, 7.997968, 0.0], [1.758593, 0.866447, 18.300013]], "positions": [[3.56998, 0.970821, 14.125323], [5.346865, 2.595318, 15.21885], [3.559219, 4.190202, 15.766058], [3.559198, 1.762483, 16.65605], [5.346096, 3.418237, 17.453087], [7.163763, 0.134633, -0.070908], [1.825869, 1.729539, 0.722033], [3.584636, 3.386401, 1.470297], [3.585503, 0.856766, 2.470549], [1.989867, 2.629111, 3.033389], [1.957047, 7.805298, 4.347839], [5.355282, 2.398873, 12.971235], [3.56673, 3.985717, 12.505705], [3.564916, 1.55279, 11.57229], [5.356879, 3.193329, 10.729782], [1.780598, 0.771999, 10.006724], [3.56915, 2.375491, 9.173211], [5.363833, 3.974657, 8.369676], [1.782718, 1.560774, 7.621217], [3.571214, 3.208169, 6.775], [3.572447, 0.761146, 5.990762], [1.801728, 2.343933, 5.323677], [5.352895, 4.967517, 14.124535], [7.124208, 6.60385, 15.235464], [5.34759, 8.19366, 15.79434], [5.346473, 5.761281, 16.659451], [7.136901, 7.419297, 17.489502], [1.784084, 4.134483, -0.057208], [3.586133, 5.726901, 0.719958], [5.365797, 7.305426, 1.559262], [5.334583, 4.928527, 2.43177], [3.584204, 6.456919, 3.053574], [3.578487, 4.053999, 4.24565], [7.145582, 6.39836, 12.988866], [5.354757, 7.985614, 12.501735], [5.35635, 5.545077, 11.585985], [7.145805, 7.192351, 10.749921], [3.568949, 4.764569, 10.016662], [5.359004, 6.363318, 9.205077], [7.147301, 7.968994, 8.399833], [3.570413, 5.543916, 7.650456], [5.357676, 7.168402, 6.828849], [5.379618, 4.750584, 5.908576], [3.573723, 6.298076, 5.378578], [7.134173, 0.97099, 14.126163], [1.770232, 2.604289, 15.240897], [7.136569, 4.189931, 15.767333], [7.133965, 1.762238, 16.656088], [1.76889, 3.414559, 17.511687], [3.587259, 0.139103, -0.02549], [5.346963, 1.730361, 0.722744], [7.162069, 3.423347, 1.595619], [7.155729, 0.971549, 3.015749], [5.177311, 2.634722, 3.034199], [5.198124, 7.808184, 4.353884], [1.77888, 2.400641, 12.987433], [7.143767, 3.985456, 12.504043], [7.147628, 1.552012, 11.575154], [1.781181, 3.19197, 10.736786], [5.357932, 0.773007, 10.008495], [7.147696, 2.374444, 9.177395], [1.777832, 3.973762, 8.371991], [5.35936, 1.561455, 7.62271], [7.149095, 3.190301, 6.757156], [7.14868, 0.747435, 5.999317], [5.3421, 2.344171, 5.32513], [1.774212, 4.965329, 14.124239], [3.569341, 6.60396, 15.23626], [1.771056, 8.1847, 15.750121], [1.769604, 5.759867, 16.635109], [3.554931, 7.419802, 17.48967], [5.389397, 4.134827, -0.056274], [7.163789, 5.726872, 0.712409], [1.805921, 7.305884, 1.559605], [1.835186, 4.925862, 2.432275], [7.163708, 6.321475, 3.060053], [7.154463, 4.029296, 4.192002], [3.565407, 6.397119, 12.990086], [1.778988, 7.988731, 12.505395], [1.779282, 5.545528, 11.585057], [3.568808, 7.191495, 10.75153], [7.146425, 4.765036, 10.015995], [1.780974, 6.363728, 9.204575], [3.570695, 7.96933, 8.402658], [7.148656, 5.547101, 7.642694], [1.785813, 7.168817, 6.82669], [1.767272, 4.750793, 5.907498], [7.148738, 6.347374, 5.366788]]}, "relaxed_by_dft_angstrom": {"symbols": ["Cu", "Cu", "Cu", "Cu", "Cu", "Cu", "Cu", "Cu", "Cu", "Cu", "Cu", "Cu", "Cu", "Cu", "Cu", "Cu", "Cu", "Cu", "Cu", "Cu", "Cu", "Cu", "Cu", "Cu", "Cu", "Cu", "Cu", "Cu", "Cu", "Cu", "Cu", "Cu", "Cu", "Cu", "Cu", "Cu", "Cu", "Cu", "Cu", "Cu", "Cu", "Cu", "Cu", "Cu", "Cu", "Cu", "Cu", "Cu", "Cu", "Cu", "Cu", "Cu", "I", "Cu", "Cu", "Cu", "Cu", "Cu", "Cu", "Cu", "Cu", "Cu", "Cu", "Cu", "Cu", "Cu", "Cu", "Cu", "Cu", "Cu", "Cu", "Cu", "Cu", "Cu", "Cu", "Cu", "Cu", "Cu", "Cu", "Cu", "Cu", "Cu", "Cu", "Cu", "Cu", "Cu", "Cu", "Cu"], "cell": [[7.1536, 0.0, 0.0], [0.0, 7.997968, 0.0], [1.758593, 0.866447, 18.300013]], "positions": [[3.570355, 0.962088, 14.120722], [5.347881, 2.586836, 15.217236], [3.559216, 4.183154, 15.771651], [3.558736, 1.756226, 16.646019], [5.346977, 3.413035, 17.449729], [7.162915, 0.130086, -0.091821], [1.819815, 1.729959, 0.70977], [3.584075, 3.380734, 1.467895], [3.584184, 0.858495, 2.432887], [1.993155, 2.62772, 3.033641], [1.976514, 7.819293, 4.357382], [5.35622, 2.401822, 12.972925], [3.565318, 3.983798, 12.492364], [3.56496, 1.554196, 11.573234], [5.355303, 3.190525, 10.728664], [1.780697, 0.771709, 10.008997], [3.568404, 2.376064, 9.173034], [5.36536, 3.978285, 8.372989], [1.781351, 1.565007, 7.623953], [3.572057, 3.22007, 6.779165], [3.57278, 0.773253, 6.006021], [1.809034, 2.360103, 5.331972], [5.355043, 4.957715, 14.120738], [7.11933, 6.590822, 15.235604], [5.347934, 8.185312, 15.79932], [5.346468, 5.755315, 16.661776], [7.136675, 7.414454, 17.487558], [1.782097, 4.13126, -0.058507], [3.585733, 5.726875, 0.72131], [5.370389, 7.306938, 1.553561], [5.333808, 4.92859, 2.423777], [3.581016, 6.461214, 3.049533], [3.576739, 4.055677, 4.245875], [7.144732, 6.404646, 12.992406], [5.35527, 7.987204, 12.489789], [5.357289, 5.54539, 11.588657], [7.1463, 7.189973, 10.748222], [3.568735, 4.765728, 10.02108], [5.357152, 6.364554, 9.207932], [7.147359, 7.971959, 8.400069], [3.57111, 5.550394, 7.654751], [5.357801, 7.171285, 6.82831], [5.383922, 4.759127, 5.917557], [3.574246, 6.296629, 5.377941], [7.133413, 0.960904, 14.125516], [1.769926, 2.595183, 15.233813], [7.137366, 4.181665, 15.775079], [7.134401, 1.756039, 16.648329], [1.76922, 3.412597, 17.501937], [3.587283, 0.142211, -0.030483], [5.35342, 1.730897, 0.711636], [7.16184, 3.418911, 1.594264], [7.153171, 0.967192, 3.068298], [5.171531, 2.633711, 3.035523], [5.177725, 7.818446, 4.360231], [1.77793, 2.400007, 12.985067], [7.145133, 3.98564, 12.485763], [7.147701, 1.551676, 11.579215], [1.782155, 3.191342, 10.734925], [5.357996, 0.771806, 10.012183], [7.148502, 2.375282, 9.183427], [1.776448, 3.977416, 8.372912], [5.361472, 1.565858, 7.627737], [7.149168, 3.195396, 6.766589], [7.149932, 0.75385, 6.007218], [5.336221, 2.359189, 5.333877], [1.772126, 4.959731, 14.123667], [3.574648, 6.59344, 15.235115], [1.771099, 8.172973, 15.748707], [1.769631, 5.756784, 16.628827], [3.554238, 7.41459, 17.487688], [5.390783, 4.131875, -0.055686], [7.162269, 5.721426, 0.709125], [1.799829, 7.308327, 1.552449], [1.834325, 4.924987, 2.418714], [7.164446, 6.310789, 3.063904], [7.156116, 4.04649, 4.203764], [3.567125, 6.398013, 12.992907], [1.779152, 7.988015, 12.491892], [1.778922, 5.54554, 11.591885], [3.568859, 7.190693, 10.754258], [7.147093, 4.766273, 10.017794], [1.78325, 6.36442, 9.209305], [3.571363, 7.971314, 8.40524], [7.148877, 5.554991, 7.648486], [1.787291, 7.171173, 6.828631], [1.76422, 4.759427, 5.916556], [7.150095, 6.353651, 5.369632]]}}, {"cell": "clean Σ9(221) tilt boundary", "dft_version": "0.2.0", "k_mesh": [4, 4, 2], "energy_eV": -636592.3994712739, "stress_GPa": [[0.9708, -0.0, -0.0], [-0.0, -0.3315, -0.0619], [-0.0, -0.0619, -0.0917]], "total_site_moment_bohr_magnetons": 0.0, "start_made_by": "relaxation in the learned potential PET-OMat", "start_angstrom": {"symbols": ["Cu", "Cu", "Cu", "Cu", "Cu", "Cu", "Cu", "Cu", "Cu", "Cu", "Cu", "Cu", "Cu", "Cu", "Cu", "Cu", "Cu", "Cu", "Cu", "Cu", "Cu", "Cu", "Cu", "Cu", "Cu", "Cu", "Cu", "Cu", "Cu", "Cu", "Cu", "Cu", "Cu", "Cu", "Cu", "Cu", "Cu", "Cu", "Cu", "Cu", "Cu", "Cu", "Cu", "Cu", "Cu", "Cu", "Cu", "Cu", "Cu", "Cu", "Cu", "Cu", "Cu", "Cu", "Cu", "Cu", "Cu", "Cu", "Cu", "Cu", "Cu", "Cu", "Cu", "Cu", "Cu", "Cu", "Cu", "Cu", "Cu", "Cu", "Cu", "Cu", "Cu", "Cu", "Cu", "Cu", "Cu", "Cu", "Cu", "Cu", "Cu", "Cu", "Cu", "Cu", "Cu", "Cu", "Cu", "Cu", "Cu", "Cu", "Cu", "Cu", "Cu", "Cu", "Cu", "Cu"], "cell": [[7.587539, -0.0, -0.0], [-0.0, 7.587539, -0.0], [-0.0, 2.402721, 19.598203]], "positions": [[5.68812, 9.375625, 15.15162], [6.95271, 3.921961, 15.783178], [5.68812, 6.052104, 16.300645], [6.95271, 8.132839, 16.919518], [5.68812, 2.650113, 17.546011], [6.95271, 4.77967, 18.116128], [5.68812, 6.873918, 18.711357], [6.95271, 8.972831, 19.317715], [0.629761, 1.107482, 0.306869], [1.894351, 3.206395, 0.913228], [0.629761, 5.300643, 1.508456], [1.894351, 7.430201, 2.078573], [0.629761, 1.947474, 2.705067], [1.894351, 4.02821, 3.323939], [0.629761, 6.158352, 3.841406], [1.894351, 0.704688, 4.472964], [6.95271, 7.332763, 14.467547], [6.95271, 3.095107, 13.490438], [5.68812, 5.159107, 13.942937], [0.629761, 6.926762, 12.363475], [6.95271, 8.973816, 11.868933], [0.629761, 3.618457, 11.425226], [6.95271, 5.651525, 10.679329], [0.629761, 7.741264, 10.023437], [6.95271, 2.33905, 9.601147], [0.629761, 4.428788, 8.945255], [6.95271, 6.461857, 8.199358], [0.629761, 1.106497, 7.755652], [6.95271, 3.153552, 7.26111], [1.894351, 4.921206, 5.681647], [0.629761, 6.985206, 6.134146], [0.629761, 2.74755, 5.157038], [0.629761, 9.375625, 15.15162], [1.894351, 3.921961, 15.783178], [0.629761, 6.052104, 16.300645], [1.894351, 8.132839, 16.919518], [0.629761, 2.650113, 17.546011], [1.894351, 4.77967, 18.116128], [0.629761, 6.873918, 18.711357], [1.894351, 8.972831, 19.317715], [3.15894, 1.107482, 0.306869], [4.42353, 3.206395, 0.913228], [3.15894, 5.300643, 1.508456], [4.42353, 7.430201, 2.078573], [3.15894, 1.947474, 2.705067], [4.42353, 4.02821, 3.323939], [3.15894, 6.158352, 3.841406], [4.42353, 0.704688, 4.472964], [1.894351, 7.332763, 14.467547], [1.894351, 3.095107, 13.490438], [0.629761, 5.159107, 13.942937], [3.15894, 6.926762, 12.363475], [1.894351, 8.973816, 11.868933], [3.15894, 3.618457, 11.425226], [1.894351, 5.651525, 10.679329], [3.15894, 7.741264, 10.023437], [1.894351, 2.33905, 9.601147], [3.15894, 4.428788, 8.945255], [1.894351, 6.461857, 8.199358], [3.15894, 1.106497, 7.755652], [1.894351, 3.153552, 7.26111], [4.42353, 4.921206, 5.681647], [3.15894, 6.985206, 6.134146], [3.15894, 2.74755, 5.157038], [3.15894, 9.375625, 15.15162], [4.42353, 3.921961, 15.783178], [3.15894, 6.052104, 16.300645], [4.42353, 8.132839, 16.919518], [3.15894, 2.650113, 17.546011], [4.42353, 4.77967, 18.116128], [3.15894, 6.873918, 18.711357], [4.42353, 8.972831, 19.317715], [5.68812, 1.107482, 0.306869], [6.95271, 3.206395, 0.913228], [5.68812, 5.300643, 1.508456], [6.95271, 7.430201, 2.078573], [5.68812, 1.947474, 2.705067], [6.95271, 4.02821, 3.323939], [5.68812, 6.158352, 3.841406], [6.95271, 0.704688, 4.472964], [4.42353, 7.332763, 14.467547], [4.42353, 3.095107, 13.490438], [3.15894, 5.159107, 13.942937], [5.68812, 6.926762, 12.363475], [4.42353, 8.973816, 11.868933], [5.68812, 3.618457, 11.425226], [4.42353, 5.651525, 10.679329], [5.68812, 7.741264, 10.023437], [4.42353, 2.33905, 9.601147], [5.68812, 4.428788, 8.945255], [4.42353, 6.461857, 8.199358], [5.68812, 1.106497, 7.755652], [4.42353, 3.153552, 7.26111], [6.95271, 4.921206, 5.681647], [5.68812, 6.985206, 6.134146], [5.68812, 2.74755, 5.157038]]}, "relaxed_by_dft_angstrom": {"symbols": ["Cu", "Cu", "Cu", "Cu", "Cu", "Cu", "Cu", "Cu", "Cu", "Cu", "Cu", "Cu", "Cu", "Cu", "Cu", "Cu", "Cu", "Cu", "Cu", "Cu", "Cu", "Cu", "Cu", "Cu", "Cu", "Cu", "Cu", "Cu", "Cu", "Cu", "Cu", "Cu", "Cu", "Cu", "Cu", "Cu", "Cu", "Cu", "Cu", "Cu", "Cu", "Cu", "Cu", "Cu", "Cu", "Cu", "Cu", "Cu", "Cu", "Cu", "Cu", "Cu", "Cu", "Cu", "Cu", "Cu", "Cu", "Cu", "Cu", "Cu", "Cu", "Cu", "Cu", "Cu", "Cu", "Cu", "Cu", "Cu", "Cu", "Cu", "Cu", "Cu", "Cu", "Cu", "Cu", "Cu", "Cu", "Cu", "Cu", "Cu", "Cu", "Cu", "Cu", "Cu", "Cu", "Cu", "Cu", "Cu", "Cu", "Cu", "Cu", "Cu", "Cu", "Cu", "Cu", "Cu"], "cell": [[7.587539, 0.0, 0.0], [0.0, 7.587539, 0.0], [0.0, 2.402721, 19.598203]], "positions": [[5.68812, 9.375625, 15.15162], [6.95271, 3.921961, 15.783178], [5.68812, 6.052104, 16.300645], [6.95271, 8.132839, 16.919518], [5.68812, 2.650113, 17.546011], [6.95271, 4.77967, 18.116128], [5.68812, 6.873918, 18.711357], [6.95271, 8.972831, 19.317715], [0.629761, 1.107482, 0.306869], [1.894351, 3.206395, 0.913228], [0.629761, 5.300643, 1.508456], [1.894351, 7.430201, 2.078573], [0.629761, 1.947474, 2.705067], [1.894351, 4.02821, 3.323939], [0.629761, 6.158352, 3.841406], [1.894351, 0.704688, 4.472964], [6.95271, 7.332763, 14.467547], [6.95271, 3.095107, 13.490438], [5.68812, 5.159107, 13.942937], [0.629761, 6.926762, 12.363475], [6.95271, 8.973816, 11.868933], [0.629761, 3.618457, 11.425226], [6.95271, 5.651525, 10.679329], [0.629761, 7.741264, 10.023437], [6.95271, 2.33905, 9.601147], [0.629761, 4.428788, 8.945255], [6.95271, 6.461857, 8.199358], [0.629761, 1.106497, 7.755652], [6.95271, 3.153552, 7.26111], [1.894351, 4.921206, 5.681647], [0.629761, 6.985206, 6.134146], [0.629761, 2.74755, 5.157038], [0.629761, 9.375625, 15.15162], [1.894351, 3.921961, 15.783178], [0.629761, 6.052104, 16.300645], [1.894351, 8.132839, 16.919518], [0.629761, 2.650113, 17.546011], [1.894351, 4.77967, 18.116128], [0.629761, 6.873918, 18.711357], [1.894351, 8.972831, 19.317715], [3.15894, 1.107482, 0.306869], [4.42353, 3.206395, 0.913228], [3.15894, 5.300643, 1.508456], [4.42353, 7.430201, 2.078573], [3.15894, 1.947474, 2.705067], [4.42353, 4.02821, 3.323939], [3.15894, 6.158352, 3.841406], [4.42353, 0.704688, 4.472964], [1.894351, 7.332763, 14.467547], [1.894351, 3.095107, 13.490438], [0.629761, 5.159107, 13.942937], [3.15894, 6.926762, 12.363475], [1.894351, 8.973816, 11.868933], [3.15894, 3.618457, 11.425226], [1.894351, 5.651525, 10.679329], [3.15894, 7.741264, 10.023437], [1.894351, 2.33905, 9.601147], [3.15894, 4.428788, 8.945255], [1.894351, 6.461857, 8.199358], [3.15894, 1.106497, 7.755652], [1.894351, 3.153552, 7.26111], [4.42353, 4.921206, 5.681647], [3.15894, 6.985206, 6.134146], [3.15894, 2.74755, 5.157038], [3.15894, 9.375625, 15.15162], [4.42353, 3.921961, 15.783178], [3.15894, 6.052104, 16.300645], [4.42353, 8.132839, 16.919518], [3.15894, 2.650113, 17.546011], [4.42353, 4.77967, 18.116128], [3.15894, 6.873918, 18.711357], [4.42353, 8.972831, 19.317715], [5.68812, 1.107482, 0.306869], [6.95271, 3.206395, 0.913228], [5.68812, 5.300643, 1.508456], [6.95271, 7.430201, 2.078573], [5.68812, 1.947474, 2.705067], [6.95271, 4.02821, 3.323939], [5.68812, 6.158352, 3.841406], [6.95271, 0.704688, 4.472964], [4.42353, 7.332763, 14.467547], [4.42353, 3.095107, 13.490438], [3.15894, 5.159107, 13.942937], [5.68812, 6.926762, 12.363475], [4.42353, 8.973816, 11.868933], [5.68812, 3.618457, 11.425226], [4.42353, 5.651525, 10.679329], [5.68812, 7.741264, 10.023437], [4.42353, 2.33905, 9.601147], [5.68812, 4.428788, 8.945255], [4.42353, 6.461857, 8.199358], [5.68812, 1.106497, 7.755652], [4.42353, 3.153552, 7.26111], [6.95271, 4.921206, 5.681647], [5.68812, 6.985206, 6.134146], [5.68812, 2.74755, 5.157038]]}}, {"cell": "Σ9(221) tilt boundary with one I", "site": "in place of one Cu, 0.1 Å from site 2, with like sites only 2.53 Å apart, 10 neighbours at 2.55–2.77 Å and the next at 3.49", "energy_from_the_grain_eV": -0.874, "k_mesh": [4, 4, 2], "energy_eV": -637486.723474324, "stress_GPa": [[-1.1255, -0.0, -0.0], [-0.0, -2.2423, 0.3803], [-0.0, 0.3803, -3.3976]], "total_site_moment_bohr_magnetons": 0.0, "start_made_by": "relaxation in the learned potential PET-OMat", "start_angstrom": {"symbols": ["Cu", "Cu", "Cu", "Cu", "Cu", "Cu", "Cu", "Cu", "Cu", "Cu", "Cu", "Cu", "Cu", "Cu", "Cu", "Cu", "Cu", "Cu", "Cu", "Cu", "Cu", "Cu", "Cu", "Cu", "Cu", "Cu", "Cu", "Cu", "Cu", "Cu", "Cu", "Cu", "Cu", "Cu", "Cu", "Cu", "Cu", "Cu", "Cu", "Cu", "Cu", "Cu", "Cu", "Cu", "Cu", "Cu", "Cu", "Cu", "Cu", "Cu", "Cu", "Cu", "Cu", "Cu", "Cu", "Cu", "Cu", "Cu", "Cu", "Cu", "I", "Cu", "Cu", "Cu", "Cu", "Cu", "Cu", "Cu", "Cu", "Cu", "Cu", "Cu", "Cu", "Cu", "Cu", "Cu", "Cu", "Cu", "Cu", "Cu", "Cu", "Cu", "Cu", "Cu", "Cu", "Cu", "Cu", "Cu", "Cu", "Cu", "Cu", "Cu", "Cu", "Cu", "Cu", "Cu"], "cell": [[7.587539, 0.0, 0.0], [0.0, 7.587539, 0.0], [0.0, 2.402721, 19.598203]], "positions": [[5.689065, 9.381088, 15.167629], [6.951496, 3.931657, 15.7957], [5.689065, 6.06201, 16.305808], [6.952744, 8.147796, 16.918138], [5.689065, 2.671097, 17.53948], [6.952936, 4.800611, 18.108047], [5.689065, 6.897759, 18.695405], [6.949983, 9.002928, 19.290196], [0.629748, 1.131029, 0.276174], [1.895295, 3.232025, 0.85658], [0.626972, 5.345864, 1.448129], [1.895295, 7.453261, 2.029188], [0.6286, 1.965121, 2.637587], [1.895295, 4.077253, 3.185845], [0.606635, 6.216761, 3.784145], [1.895295, 0.724624, 4.418133], [6.949265, 7.337459, 14.497936], [6.949794, 3.091347, 13.525282], [5.689065, 5.154499, 13.959186], [0.617449, 6.898125, 12.430301], [6.953033, 8.948294, 11.930486], [0.626202, 3.576, 11.493959], [6.938198, 5.616025, 10.771245], [0.624415, 7.671366, 10.12526], [6.940763, 2.295008, 9.664978], [0.594226, 4.409552, 9.109795], [6.950612, 6.386777, 8.203621], [0.571741, 0.988757, 7.906321], [6.869933, 3.122505, 7.256494], [1.895295, 5.021687, 5.443634], [0.635692, 7.011147, 6.135369], [0.569978, 2.816177, 4.941598], [0.631313, 9.378056, 15.159205], [1.895295, 3.93197, 15.804066], [0.629783, 6.064429, 16.306442], [1.895295, 8.146982, 16.9131], [0.628763, 2.666675, 17.534955], [1.895295, 4.798511, 18.10205], [0.629081, 6.897687, 18.687155], [1.895295, 8.998877, 19.279862], [3.160842, 1.131029, 0.276174], [4.425571, 3.239031, 0.880477], [3.163618, 5.345864, 1.448129], [4.429102, 7.467121, 2.042748], [3.161991, 1.965121, 2.637587], [4.434771, 4.099884, 3.245474], [3.183955, 6.216761, 3.784145], [4.427006, 0.729812, 4.452319], [1.895295, 7.335868, 14.49328], [1.895295, 3.115038, 13.5376], [0.627677, 5.148569, 13.982132], [3.173141, 6.898125, 12.430301], [1.895295, 8.91654, 12.034286], [3.164388, 3.576, 11.493959], [1.895295, 5.609425, 10.796554], [3.166175, 7.671366, 10.12526], [1.895295, 2.234484, 9.796451], [3.196364, 4.409552, 9.109795], [1.895295, 6.45046, 8.266553], [3.218849, 0.988757, 7.906321], [1.895295, 3.174396, 7.184727], [4.444089, 4.952174, 5.647802], [3.154898, 7.011147, 6.135369], [3.220612, 2.816177, 4.941598], [3.159277, 9.378056, 15.159205], [4.426633, 3.931657, 15.7957], [3.160807, 6.064429, 16.306442], [4.425386, 8.147796, 16.918138], [3.161827, 2.666675, 17.534955], [4.425193, 4.800611, 18.108047], [3.16151, 6.897687, 18.687155], [4.428146, 9.002928, 19.290196], [5.689065, 1.138325, 0.28873], [6.952558, 3.239031, 0.880477], [5.689065, 5.346927, 1.46868], [6.949027, 7.467121, 2.042748], [5.689065, 1.985493, 2.675403], [6.943358, 4.099884, 3.245474], [5.689065, 6.215001, 3.813451], [6.951123, 0.729812, 4.452319], [4.428864, 7.337459, 14.497936], [4.428335, 3.091347, 13.525282], [3.162913, 5.148569, 13.982132], [5.689065, 6.924346, 12.409289], [4.425096, 8.948294, 11.930486], [5.689065, 3.576329, 11.471434], [4.439931, 5.616025, 10.771245], [5.689065, 7.686314, 10.071058], [4.437366, 2.295008, 9.664978], [5.689065, 4.395368, 9.008507], [4.427517, 6.386777, 8.203621], [5.689065, 1.047646, 7.831809], [4.508196, 3.122505, 7.256494], [6.93404, 4.952174, 5.647802], [5.689065, 7.018501, 6.132517], [5.689065, 2.799527, 5.089575]]}, "relaxed_by_dft_angstrom": {"symbols": ["Cu", "Cu", "Cu", "Cu", "Cu", "Cu", "Cu", "Cu", "Cu", "Cu", "Cu", "Cu", "Cu", "Cu", "Cu", "Cu", "Cu", "Cu", "Cu", "Cu", "Cu", "Cu", "Cu", "Cu", "Cu", "Cu", "Cu", "Cu", "Cu", "Cu", "Cu", "Cu", "Cu", "Cu", "Cu", "Cu", "Cu", "Cu", "Cu", "Cu", "Cu", "Cu", "Cu", "Cu", "Cu", "Cu", "Cu", "Cu", "Cu", "Cu", "Cu", "Cu", "Cu", "Cu", "Cu", "Cu", "Cu", "Cu", "Cu", "Cu", "I", "Cu", "Cu", "Cu", "Cu", "Cu", "Cu", "Cu", "Cu", "Cu", "Cu", "Cu", "Cu", "Cu", "Cu", "Cu", "Cu", "Cu", "Cu", "Cu", "Cu", "Cu", "Cu", "Cu", "Cu", "Cu", "Cu", "Cu", "Cu", "Cu", "Cu", "Cu", "Cu", "Cu", "Cu", "Cu"], "cell": [[7.587539, 0.0, 0.0], [0.0, 7.587539, 0.0], [0.0, 2.402721, 19.598203]], "positions": [[5.689065, 9.384775, 15.171753], [6.949243, 3.933039, 15.794736], [5.689065, 6.061119, 16.305986], [6.953405, 8.150585, 16.919939], [5.689065, 2.670499, 17.540312], [6.952545, 4.800433, 18.110074], [5.689065, 6.898462, 18.692759], [6.950053, 9.00303, 19.294406], [0.631385, 1.128667, 0.276121], [1.895295, 3.229092, 0.857742], [0.628838, 5.343498, 1.445804], [1.895295, 7.44947, 2.031558], [0.629718, 1.95998, 2.640341], [1.895295, 4.072977, 3.182611], [0.607806, 6.211552, 3.784426], [1.895295, 0.716716, 4.421989], [6.947822, 7.337622, 14.503392], [6.949803, 3.095102, 13.5227], [5.689065, 5.159018, 13.961728], [0.614262, 6.895048, 12.432278], [6.953261, 8.954392, 11.923012], [0.626417, 3.581813, 11.490167], [6.937218, 5.622718, 10.760763], [0.624214, 7.682736, 10.131527], [6.939902, 2.299233, 9.660771], [0.597717, 4.411644, 9.109234], [6.949583, 6.395947, 8.222801], [0.566494, 0.978872, 7.908168], [6.866039, 3.127793, 7.253094], [1.895295, 5.011104, 5.438639], [0.632663, 6.993209, 6.137844], [0.567814, 2.815319, 4.933299], [0.629286, 9.383508, 15.161232], [1.895295, 3.930015, 15.805291], [0.629277, 6.065606, 16.307324], [1.895295, 8.15063, 16.909854], [0.627227, 2.667291, 17.533758], [1.895295, 4.801041, 18.102052], [0.630355, 6.89817, 18.686412], [1.895295, 8.999993, 19.276897], [3.159205, 1.128667, 0.276121], [4.424834, 3.236428, 0.88035], [3.161753, 5.343498, 1.445804], [4.429622, 7.466393, 2.045597], [3.160873, 1.95998, 2.640341], [4.434523, 4.097272, 3.243505], [3.182784, 6.211552, 3.784426], [4.425501, 0.721207, 4.455153], [1.895295, 7.338469, 14.494229], [1.895295, 3.118826, 13.536464], [0.628333, 5.152221, 13.993436], [3.176329, 6.895048, 12.432278], [1.895295, 8.916072, 12.036593], [3.164173, 3.581813, 11.490167], [1.895295, 5.620016, 10.784968], [3.166376, 7.682736, 10.131527], [1.895295, 2.237088, 9.805977], [3.192873, 4.411644, 9.109234], [1.895295, 6.45773, 8.281379], [3.224096, 0.978872, 7.908168], [1.895295, 3.149254, 7.185277], [4.447139, 4.948267, 5.627433], [3.157927, 6.993209, 6.137844], [3.222776, 2.815319, 4.933299], [3.161305, 9.383508, 15.161232], [4.428886, 3.933039, 15.794736], [3.161313, 6.065606, 16.307324], [4.424725, 8.150585, 16.919939], [3.163364, 2.667291, 17.533758], [4.425584, 4.800433, 18.110074], [3.160235, 6.89817, 18.686412], [4.428076, 9.00303, 19.294406], [5.689065, 1.137395, 0.289739], [6.953295, 3.236428, 0.88035], [5.689065, 5.341443, 1.466082], [6.948507, 7.466393, 2.045597], [5.689065, 1.982263, 2.679279], [6.943606, 4.097272, 3.243505], [5.689065, 6.216293, 3.810801], [6.952628, 0.721207, 4.455153], [4.430308, 7.337622, 14.503392], [4.428326, 3.095102, 13.5227], [3.162258, 5.152221, 13.993436], [5.689065, 6.929312, 12.40654], [4.424868, 8.954392, 11.923012], [5.689065, 3.578913, 11.460697], [4.440911, 5.622718, 10.760763], [5.689065, 7.700452, 10.072605], [4.438227, 2.299233, 9.660771], [5.689065, 4.396602, 9.004314], [4.428547, 6.395947, 8.222801], [5.689065, 1.050569, 7.831442], [4.51209, 3.127793, 7.253094], [6.93099, 4.948267, 5.627433], [5.689065, 7.008178, 6.141758], [5.689065, 2.79814, 5.083294]]}}, {"cell": "Σ9(221) tilt boundary with one I", "site": "in place of one Cu, 0.2 Å from site 6, with like sites only 2.53 Å apart, 13 neighbours at 2.59–3.16 Å and the next at 3.76", "energy_from_the_grain_eV": -0.798, "k_mesh": [4, 4, 2], "energy_eV": -637486.7145435999, "stress_GPa": [[-1.1458, -0.0, -0.0], [-0.0, -2.1111, 0.3307], [-0.0, 0.3307, -2.7784]], "total_site_moment_bohr_magnetons": 0.0, "start_made_by": "relaxation in the learned potential PET-OMat", "start_angstrom": {"symbols": ["Cu", "Cu", "Cu", "Cu", "Cu", "Cu", "Cu", "Cu", "Cu", "Cu", "Cu", "Cu", "Cu", "Cu", "Cu", "Cu", "Cu", "Cu", "Cu", "Cu", "Cu", "Cu", "Cu", "Cu", "Cu", "Cu", "Cu", "Cu", "Cu", "Cu", "Cu", "Cu", "Cu", "Cu", "Cu", "Cu", "Cu", "Cu", "Cu", "Cu", "Cu", "Cu", "Cu", "Cu", "Cu", "Cu", "Cu", "Cu", "Cu", "Cu", "Cu", "Cu", "Cu", "Cu", "Cu", "Cu", "Cu", "Cu", "Cu", "Cu", "Cu", "Cu", "Cu", "Cu", "Cu", "Cu", "Cu", "Cu", "Cu", "Cu", "Cu", "Cu", "Cu", "Cu", "Cu", "Cu", "Cu", "Cu", "Cu", "Cu", "Cu", "Cu", "Cu", "Cu", "Cu", "I", "Cu", "Cu", "Cu", "Cu", "Cu", "Cu", "Cu", "Cu", "Cu", "Cu"], "cell": [[7.587539, 0.0, 0.0], [0.0, 7.587539, 0.0], [0.0, 2.402721, 19.598203]], "positions": [[5.689064, 9.338031, 15.243567], [6.957532, 3.904199, 15.862367], [5.689064, 6.069455, 16.360493], [6.95526, 8.116131, 16.975936], [5.689064, 2.640518, 17.603852], [6.953841, 4.78237, 18.155064], [5.689064, 6.874958, 18.753736], [6.955029, 8.972329, 19.354568], [0.632238, 1.112941, 0.328633], [1.895295, 3.212729, 0.925446], [0.630526, 5.306893, 1.524947], [1.895295, 7.438279, 2.090335], [0.631143, 1.963715, 2.70112], [1.895295, 4.048984, 3.322013], [0.63124, 6.168247, 3.844064], [1.895295, 0.72773, 4.455416], [6.959289, 7.342076, 14.441866], [7.025177, 2.98443, 13.627942], [5.689064, 5.163115, 14.11287], [0.651191, 6.806691, 12.339347], [7.005505, 8.861904, 11.927745], [0.707753, 3.626591, 11.437196], [7.001963, 5.776922, 10.469941], [0.6526, 7.807107, 10.017324], [6.974438, 2.351879, 9.543584], [0.629953, 4.443211, 8.819291], [6.9648, 6.542347, 8.139735], [0.643903, 1.113044, 7.738622], [6.966866, 3.107061, 7.18915], [1.895295, 4.944443, 5.697195], [0.63581, 7.01603, 6.101931], [0.63313, 2.775824, 5.111872], [0.646962, 9.326873, 15.246807], [1.895295, 3.89952, 15.833626], [0.628423, 6.054393, 16.324121], [1.895295, 8.104305, 16.974415], [0.634483, 2.638739, 17.598009], [1.895295, 4.782495, 18.136933], [0.630242, 6.868296, 18.744533], [1.895295, 8.967757, 19.351864], [3.158351, 1.112941, 0.328633], [4.42471, 3.214011, 0.932008], [3.160063, 5.306893, 1.524947], [4.423264, 7.440204, 2.095135], [3.159446, 1.963715, 2.70112], [4.424399, 4.049911, 3.324469], [3.159349, 6.168247, 3.844064], [4.423055, 0.730769, 4.463123], [1.895295, 7.318478, 14.454879], [1.895295, 3.044111, 13.546189], [0.635737, 5.130665, 14.016895], [3.139399, 6.806691, 12.339347], [1.895295, 8.940796, 11.895862], [3.082836, 3.626591, 11.437196], [1.895295, 5.654076, 10.564469], [3.137989, 7.807107, 10.017324], [1.895295, 2.384062, 9.588879], [3.160636, 4.443211, 8.819291], [1.895295, 6.504481, 8.167434], [3.146686, 1.113044, 7.738622], [1.895295, 3.120203, 7.20168], [4.424905, 4.94608, 5.696128], [3.154779, 7.01603, 6.101931], [3.157459, 2.775824, 5.111872], [3.143627, 9.326873, 15.246807], [4.420596, 3.904199, 15.862367], [3.162166, 6.054393, 16.324121], [4.422868, 8.116131, 16.975936], [3.156106, 2.638739, 17.598009], [4.424288, 4.78237, 18.155064], [3.160347, 6.868296, 18.744533], [4.423099, 8.972329, 19.354568], [5.689064, 1.112778, 0.336011], [6.953418, 3.214011, 0.932008], [5.689064, 5.3098, 1.527557], [6.954865, 7.440204, 2.095135], [5.689064, 1.963203, 2.705483], [6.953729, 4.049911, 3.324469], [5.689064, 6.169809, 3.844977], [6.955073, 0.730769, 4.463123], [4.418839, 7.342076, 14.441866], [4.352951, 2.98443, 13.627942], [3.154852, 5.130665, 14.016895], [5.689064, 6.844471, 12.349319], [4.372623, 8.861904, 11.927745], [5.689064, 3.824932, 11.578365], [4.376165, 5.776922, 10.469941], [5.689064, 7.825405, 10.022226], [4.40369, 2.351879, 9.543584], [5.689064, 4.518628, 8.66824], [4.413328, 6.542347, 8.139735], [5.689064, 1.121711, 7.733548], [4.411262, 3.107061, 7.18915], [6.953223, 4.94608, 5.696128], [5.689064, 7.019537, 6.100831], [5.689064, 2.776494, 5.114171]]}, "relaxed_by_dft_angstrom": {"symbols": ["Cu", "Cu", "Cu", "Cu", "Cu", "Cu", "Cu", "Cu", "Cu", "Cu", "Cu", "Cu", "Cu", "Cu", "Cu", "Cu", "Cu", "Cu", "Cu", "Cu", "Cu", "Cu", "Cu", "Cu", "Cu", "Cu", "Cu", "Cu", "Cu", "Cu", "Cu", "Cu", "Cu", "Cu", "Cu", "Cu", "Cu", "Cu", "Cu", "Cu", "Cu", "Cu", "Cu", "Cu", "Cu", "Cu", "Cu", "Cu", "Cu", "Cu", "Cu", "Cu", "Cu", "Cu", "Cu", "Cu", "Cu", "Cu", "Cu", "Cu", "Cu", "Cu", "Cu", "Cu", "Cu", "Cu", "Cu", "Cu", "Cu", "Cu", "Cu", "Cu", "Cu", "Cu", "Cu", "Cu", "Cu", "Cu", "Cu", "Cu", "Cu", "Cu", "Cu", "Cu", "Cu", "I", "Cu", "Cu", "Cu", "Cu", "Cu", "Cu", "Cu", "Cu", "Cu", "Cu"], "cell": [[7.587539, 0.0, 0.0], [0.0, 7.587539, 0.0], [0.0, 2.402721, 19.598203]], "positions": [[5.689064, 9.340997, 15.248044], [6.957849, 3.90523, 15.859337], [5.689064, 6.06997, 16.35842], [6.955603, 8.119523, 16.977177], [5.689064, 2.643945, 17.600565], [6.954224, 4.784751, 18.154744], [5.689064, 6.874806, 18.751547], [6.954992, 8.97618, 19.352438], [0.633027, 1.11286, 0.326588], [1.895295, 3.213509, 0.927155], [0.62923, 5.307618, 1.523754], [1.895295, 7.43765, 2.088434], [0.631168, 1.95973, 2.701868], [1.895295, 4.04922, 3.318793], [0.632053, 6.168042, 3.84414], [1.895295, 0.718882, 4.454141], [6.959419, 7.341262, 14.453279], [7.029642, 2.982716, 13.630668], [5.689064, 5.166428, 14.108201], [0.656849, 6.828151, 12.347747], [7.010849, 8.866691, 11.912761], [0.711312, 3.615494, 11.426014], [7.002366, 5.779342, 10.48654], [0.652754, 7.803995, 10.014851], [6.974608, 2.34335, 9.532609], [0.630596, 4.440454, 8.835244], [6.964318, 6.539205, 8.150971], [0.644591, 1.112558, 7.734926], [6.96715, 3.113231, 7.188873], [1.895295, 4.938976, 5.685002], [0.633745, 7.005348, 6.10747], [0.634058, 2.77547, 5.106741], [0.648573, 9.329089, 15.247694], [1.895295, 3.905141, 15.829658], [0.627106, 6.054918, 16.326752], [1.895295, 8.108884, 16.975949], [0.636256, 2.641616, 17.595191], [1.895295, 4.786637, 18.137879], [0.630283, 6.870712, 18.74398], [1.895295, 8.967458, 19.352104], [3.157562, 1.11286, 0.326588], [4.423624, 3.213685, 0.932729], [3.161359, 5.307618, 1.523754], [4.422929, 7.440072, 2.095501], [3.159422, 1.95973, 2.701868], [4.425096, 4.047953, 3.319733], [3.158536, 6.168042, 3.84414], [4.421861, 0.723705, 4.464022], [1.895295, 7.307388, 14.475147], [1.895295, 3.058711, 13.545792], [0.633773, 5.139113, 14.017599], [3.13374, 6.828151, 12.347747], [1.895295, 8.954673, 11.891205], [3.079277, 3.615494, 11.426014], [1.895295, 5.655076, 10.580068], [3.137835, 7.803995, 10.014851], [1.895295, 2.375197, 9.580882], [3.159993, 4.440454, 8.835244], [1.895295, 6.50145, 8.176967], [3.145998, 1.112558, 7.734926], [1.895295, 3.128784, 7.205143], [4.425623, 4.93787, 5.674959], [3.156844, 7.005348, 6.10747], [3.156531, 2.77547, 5.106741], [3.142016, 9.329089, 15.247694], [4.420279, 3.90523, 15.859337], [3.163483, 6.054918, 16.326752], [4.422525, 8.119523, 16.977177], [3.154333, 2.641616, 17.595191], [4.423904, 4.784751, 18.154744], [3.160306, 6.870712, 18.74398], [4.423137, 8.97618, 19.352438], [5.689064, 1.114122, 0.335255], [6.954504, 3.213685, 0.932729], [5.689064, 5.309788, 1.523139], [6.955199, 7.440072, 2.095501], [5.689064, 1.959542, 2.70692], [6.953032, 4.047953, 3.319733], [5.689064, 6.170867, 3.842781], [6.956267, 0.723705, 4.464022], [4.418709, 7.341262, 14.453279], [4.348486, 2.982716, 13.630668], [3.156816, 5.139113, 14.017599], [5.689064, 6.871862, 12.359586], [4.367279, 8.866691, 11.912761], [5.689064, 3.807549, 11.579224], [4.375763, 5.779342, 10.48654], [5.689064, 7.815015, 10.01646], [4.40352, 2.34335, 9.532609], [5.689064, 4.515671, 8.673564], [4.41381, 6.539205, 8.150971], [5.689064, 1.121012, 7.731536], [4.410978, 3.113231, 7.188873], [6.952505, 4.93787, 5.674959], [5.689064, 7.008438, 6.105309], [5.689064, 2.771542, 5.110158]]}}, {"cell": "Σ9(221) tilt boundary with one I", "site": "in place of one Cu, 0.2 Å from site 3, with like sites only 2.53 Å apart, 11 neighbours at 2.48–2.97 Å and the next at 3.44", "energy_from_the_grain_eV": -0.789, "k_mesh": [4, 4, 2], "energy_eV": -637486.7283277408, "stress_GPa": [[-1.1136, -0.0, -0.0], [-0.0, -2.1152, 0.2651], [-0.0, 0.2651, -2.5302]], "total_site_moment_bohr_magnetons": 0.0, "start_made_by": "relaxation in the learned potential PET-OMat", "start_angstrom": {"symbols": ["Cu", "Cu", "Cu", "Cu", "Cu", "Cu", "Cu", "Cu", "Cu", "Cu", "Cu", "Cu", "Cu", "Cu", "Cu", "Cu", "Cu", "Cu", "Cu", "Cu", "Cu", "Cu", "Cu", "Cu", "Cu", "Cu", "Cu", "Cu", "Cu", "Cu", "Cu", "Cu", "Cu", "Cu", "Cu", "Cu", "Cu", "Cu", "Cu", "Cu", "Cu", "Cu", "Cu", "Cu", "Cu", "Cu", "Cu", "Cu", "Cu", "Cu", "Cu", "Cu", "Cu", "Cu", "Cu", "Cu", "Cu", "Cu", "Cu", "Cu", "Cu", "Cu", "Cu", "Cu", "Cu", "Cu", "Cu", "Cu", "Cu", "Cu", "Cu", "Cu", "Cu", "Cu", "Cu", "Cu", "Cu", "Cu", "Cu", "Cu", "Cu", "Cu", "Cu", "Cu", "I", "Cu", "Cu", "Cu", "Cu", "Cu", "Cu", "Cu", "Cu", "Cu", "Cu", "Cu"], "cell": [[7.587539, 0.0, 0.0], [0.0, 7.587539, 0.0], [0.0, 2.402721, 19.598203]], "positions": [[5.691406, 9.387667, 15.213134], [6.963484, 3.903029, 15.843278], [5.699961, 6.072434, 16.378994], [6.958083, 8.142618, 16.938969], [5.693139, 2.656676, 17.606198], [6.955315, 4.790807, 18.15146], [5.690616, 6.900908, 18.745213], [6.955888, 8.986534, 19.345653], [0.630705, 1.124843, 0.327294], [1.894423, 3.235905, 0.922235], [0.630705, 5.324503, 1.520634], [1.893896, 7.451848, 2.094813], [0.630705, 1.983984, 2.691978], [1.895531, 4.071841, 3.325268], [0.630705, 6.17938, 3.853496], [1.894879, 0.749817, 4.451183], [6.957921, 7.34274, 14.439588], [6.972322, 3.09756, 13.518405], [5.719059, 5.154239, 14.111423], [0.630705, 6.769608, 12.301163], [7.041537, 8.901572, 11.905332], [0.630705, 3.624164, 11.431842], [6.990311, 5.611353, 10.482367], [0.630705, 7.740175, 10.007961], [6.95357, 2.372918, 9.620764], [0.630705, 4.39127, 8.770957], [6.958426, 6.454782, 8.11733], [0.630705, 1.089591, 7.793701], [6.955515, 3.064041, 7.183032], [1.895727, 4.956214, 5.731443], [0.630705, 7.049948, 6.097674], [0.630705, 2.79913, 5.096547], [0.630705, 9.363382, 15.16765], [1.885465, 3.903029, 15.843278], [0.630705, 6.061048, 16.327179], [1.890865, 8.142618, 16.938969], [0.630705, 2.647419, 17.583649], [1.893634, 4.790807, 18.15146], [0.630705, 6.891712, 18.724323], [1.893061, 8.986534, 19.345653], [3.158334, 1.128041, 0.341131], [4.424474, 3.239088, 0.934244], [3.159281, 5.328598, 1.527147], [4.424474, 7.454106, 2.099962], [3.159403, 1.985471, 2.699465], [4.424474, 4.073451, 3.329747], [3.159002, 6.180817, 3.854087], [4.424474, 0.749657, 4.456298], [1.891028, 7.34274, 14.439588], [1.876627, 3.09756, 13.518405], [0.630705, 5.160377, 14.018875], [3.087418, 6.596281, 12.302986], [1.807411, 8.901572, 11.905332], [3.124217, 3.812385, 11.492847], [1.858638, 5.611353, 10.482367], [3.113782, 7.69197, 9.966694], [1.895379, 2.372918, 9.620764], [3.152546, 4.396315, 8.795167], [1.890523, 6.454782, 8.11733], [3.163413, 1.09702, 7.785592], [1.893434, 3.064041, 7.183032], [4.424474, 4.960675, 5.728418], [3.158737, 7.047757, 6.098083], [3.160703, 2.797685, 5.103468], [3.157543, 9.387667, 15.213134], [4.424474, 3.928567, 15.898599], [3.148988, 6.072434, 16.378994], [4.424474, 8.151157, 16.958525], [3.15581, 2.656676, 17.606198], [4.424474, 4.800747, 18.178181], [3.158333, 6.900908, 18.745213], [4.424474, 8.991566, 19.353507], [5.690615, 1.128041, 0.341131], [6.954526, 3.235905, 0.922235], [5.689668, 5.328598, 1.527147], [6.955053, 7.451848, 2.094813], [5.689546, 1.985471, 2.699465], [6.953418, 4.071841, 3.325268], [5.689947, 6.180817, 3.854087], [6.95407, 0.749817, 4.451183], [4.424474, 7.267323, 14.540259], [4.424474, 3.236213, 13.603956], [3.12989, 5.154239, 14.111423], [5.76153, 6.596281, 12.302986], [4.424474, 8.877886, 12.081763], [5.724732, 3.812385, 11.492847], [4.424474, 5.620121, 10.478899], [5.735167, 7.69197, 9.966694], [4.424474, 2.399458, 9.594901], [5.696403, 4.396315, 8.795167], [4.424474, 6.461528, 8.12315], [5.685536, 1.09702, 7.785592], [4.424474, 3.081285, 7.187975], [6.953222, 4.956214, 5.731443], [5.690212, 7.047757, 6.098083], [5.688246, 2.797685, 5.103468]]}, "relaxed_by_dft_angstrom": {"symbols": ["Cu", "Cu", "Cu", "Cu", "Cu", "Cu", "Cu", "Cu", "Cu", "Cu", "Cu", "Cu", "Cu", "Cu", "Cu", "Cu", "Cu", "Cu", "Cu", "Cu", "Cu", "Cu", "Cu", "Cu", "Cu", "Cu", "Cu", "Cu", "Cu", "Cu", "Cu", "Cu", "Cu", "Cu", "Cu", "Cu", "Cu", "Cu", "Cu", "Cu", "Cu", "Cu", "Cu", "Cu", "Cu", "Cu", "Cu", "Cu", "Cu", "Cu", "Cu", "Cu", "Cu", "Cu", "Cu", "Cu", "Cu", "Cu", "Cu", "Cu", "Cu", "Cu", "Cu", "Cu", "Cu", "Cu", "Cu", "Cu", "Cu", "Cu", "Cu", "Cu", "Cu", "Cu", "Cu", "Cu", "Cu", "Cu", "Cu", "Cu", "Cu", "Cu", "Cu", "Cu", "I", "Cu", "Cu", "Cu", "Cu", "Cu", "Cu", "Cu", "Cu", "Cu", "Cu", "Cu"], "cell": [[7.587539, 0.0, 0.0], [0.0, 7.587539, 0.0], [0.0, 2.402721, 19.598203]], "positions": [[5.691533, 9.394979, 15.215125], [6.963948, 3.902146, 15.839061], [5.700017, 6.072656, 16.375177], [6.958667, 8.147169, 16.938227], [5.694719, 2.658612, 17.605877], [6.953773, 4.793276, 18.152608], [5.689549, 6.902931, 18.740862], [6.955239, 8.988708, 19.348012], [0.630705, 1.12374, 0.326028], [1.89456, 3.23691, 0.921782], [0.630705, 5.324228, 1.521241], [1.894399, 7.453105, 2.098549], [0.630705, 1.984132, 2.692808], [1.897286, 4.071637, 3.324448], [0.630705, 6.179524, 3.856283], [1.894307, 0.749117, 4.451422], [6.958093, 7.338102, 14.462309], [6.976894, 3.108328, 13.511214], [5.71719, 5.153457, 14.110623], [0.630705, 6.797854, 12.314885], [7.041239, 8.916325, 11.889295], [0.630705, 3.60941, 11.4081], [6.989361, 5.614355, 10.50411], [0.630705, 7.733505, 10.005287], [6.956453, 2.359271, 9.607573], [0.630705, 4.384224, 8.794903], [6.958512, 6.444743, 8.120306], [0.630705, 1.088862, 7.795143], [6.956673, 3.070863, 7.188534], [1.897616, 4.954401, 5.721113], [0.630705, 7.048452, 6.101173], [0.630705, 2.804993, 5.094182], [0.630705, 9.369888, 15.166751], [1.885001, 3.902146, 15.839061], [0.630705, 6.056263, 16.33465], [1.890281, 8.147169, 16.938227], [0.630705, 2.649511, 17.582305], [1.895176, 4.793276, 18.152608], [0.630705, 6.896716, 18.723525], [1.893709, 8.988708, 19.348012], [3.159604, 1.128745, 0.340957], [4.424474, 3.239353, 0.935042], [3.159372, 5.327127, 1.524253], [4.424474, 7.453368, 2.101849], [3.159648, 1.985493, 2.700731], [4.424474, 4.074743, 3.331109], [3.158929, 6.181587, 3.853826], [4.424474, 0.746616, 4.452474], [1.890856, 7.338102, 14.462309], [1.872055, 3.108328, 13.511214], [0.630705, 5.169875, 14.021348], [3.082114, 6.610169, 12.318487], [1.807709, 8.916325, 11.889295], [3.11865, 3.791359, 11.463793], [1.859588, 5.614355, 10.50411], [3.112183, 7.681747, 9.954742], [1.892495, 2.359271, 9.607573], [3.151568, 4.388407, 8.821778], [1.890437, 6.444743, 8.120306], [3.162256, 1.095062, 7.779958], [1.892276, 3.070863, 7.188534], [4.424474, 4.957621, 5.722645], [3.158955, 7.043228, 6.098135], [3.160858, 2.799418, 5.104496], [3.157416, 9.394979, 15.215125], [4.424474, 3.924663, 15.893276], [3.148932, 6.072656, 16.375177], [4.424474, 8.157061, 16.958282], [3.15423, 2.658612, 17.605877], [4.424474, 4.804329, 18.173478], [3.1594, 6.902931, 18.740862], [4.424474, 8.994741, 19.353791], [5.689345, 1.128745, 0.340957], [6.954388, 3.23691, 0.921782], [5.689577, 5.327127, 1.524253], [6.95455, 7.453105, 2.098549], [5.689301, 1.985493, 2.700731], [6.951662, 4.071637, 3.324448], [5.69002, 6.181587, 3.853826], [6.954642, 0.749117, 4.451422], [4.424474, 7.26988, 14.555074], [4.424474, 3.239228, 13.593131], [3.131759, 5.153457, 14.110623], [5.766835, 6.610169, 12.318487], [4.424474, 8.875277, 12.059058], [5.730298, 3.791359, 11.463793], [4.424474, 5.617901, 10.502165], [5.736765, 7.681747, 9.954742], [4.424474, 2.386473, 9.580563], [5.697381, 4.388407, 8.821778], [4.424474, 6.450852, 8.129297], [5.686693, 1.095062, 7.779958], [4.424474, 3.088897, 7.194194], [6.951333, 4.954401, 5.721113], [5.689994, 7.043228, 6.098135], [5.688091, 2.799418, 5.104496]]}}, {"cell": "clean Σ5(100) twist boundary", "dft_version": "0.2.0", "k_mesh": [4, 4, 2], "energy_eV": -663116.5369925527, "stress_GPa": [[1.9178, -0.0, -0.0], [-0.0, 1.9178, -0.0], [-0.0, -0.0, 0.3681]], "total_site_moment_bohr_magnetons": 0.0, "start_made_by": "relaxation in the learned potential PET-OMat", "start_angstrom": {"symbols": ["Cu", "Cu", "Cu", "Cu", "Cu", "Cu", "Cu", "Cu", "Cu", "Cu", "Cu", "Cu", "Cu", "Cu", "Cu", "Cu", "Cu", "Cu", "Cu", "Cu", "Cu", "Cu", "Cu", "Cu", "Cu", "Cu", "Cu", "Cu", "Cu", "Cu", "Cu", "Cu", "Cu", "Cu", "Cu", "Cu", "Cu", "Cu", "Cu", "Cu", "Cu", "Cu", "Cu", "Cu", "Cu", "Cu", "Cu", "Cu", "Cu", "Cu", "Cu", "Cu", "Cu", "Cu", "Cu", "Cu", "Cu", "Cu", "Cu", "Cu", "Cu", "Cu", "Cu", "Cu", "Cu", "Cu", "Cu", "Cu", "Cu", "Cu", "Cu", "Cu", "Cu", "Cu", "Cu", "Cu", "Cu", "Cu", "Cu", "Cu", "Cu", "Cu", "Cu", "Cu", "Cu", "Cu", "Cu", "Cu", "Cu", "Cu", "Cu", "Cu", "Cu", "Cu", "Cu", "Cu", "Cu", "Cu", "Cu", "Cu"], "cell": [[7.587539, -2.52918, 0.0], [2.52918, 7.587539, 0.0], [0.0, 0.0, 18.470154]], "positions": [[7.261656, 2.404228, 14.941692], [2.287667, 2.34322, 14.941692], [2.275986, 4.945088, 14.718425], [9.851844, 5.017777, 14.941692], [7.407034, -0.10159, 14.941692], [8.618643, 3.662441, 16.676034], [3.520868, 3.698556, 16.676034], [6.051698, 1.131611, 16.676034], [1.011396, 1.151319, 16.74681], [8.616992, 1.171027, 16.676034], [9.851674, 4.936952, 0.010568], [7.326209, -0.10142, 0.010568], [7.342481, 2.404058, 0.010568], [2.287837, 2.424045, 0.010568], [2.275986, 4.945088, 0.010568], [1.011396, 1.151319, 1.74448], [8.616992, 1.171027, 1.815255], [8.618643, 3.662441, 1.815255], [3.520868, 3.698556, 1.815255], [6.051698, 1.131611, 1.815255], [2.287667, 2.34322, 3.549598], [2.275986, 4.945088, 3.772865], [4.793484, 2.488598, 3.549598], [7.407034, -0.10159, 3.549598], [7.261656, 2.404228, 3.549598], [8.144241, 2.110033, 12.784675], [2.581862, 3.225805, 12.784675], [9.557648, 4.135192, 12.784675], [6.524449, 0.192605, 12.784675], [1.011396, 1.151319, 13.007942], [2.275986, 4.945088, 10.979556], [4.32593, 3.430202, 11.050332], [6.320052, 1.936674, 11.050332], [8.348638, 0.365964, 11.050332], [7.81358, 3.930795, 11.050332], [6.58921, 0.144246, 9.245645], [1.011396, 1.151319, 9.245645], [8.07948, 2.158392, 9.245645], [2.533503, 3.161043, 9.245645], [9.606008, 4.199954, 9.245645], [8.348638, 0.365964, 7.440958], [2.755221, 1.401616, 7.440958], [2.275986, 4.945088, 7.511734], [4.32593, 3.430202, 7.440958], [6.320052, 1.936674, 7.440958], [2.581862, 3.225805, 5.706615], [9.557648, 4.135192, 5.706615], [6.524449, 0.192605, 5.706615], [1.011396, 1.151319, 5.483348], [8.144241, 2.110033, 5.706615], [2.203297, -0.124952, 14.941692], [7.346026, 4.872399, 14.941692], [4.805165, -0.113271, 14.718425], [4.793484, 2.488598, 14.941692], [4.877854, 4.956769, 14.941692], [3.560284, 1.133261, 16.676034], [6.050047, -1.359803, 16.676034], [3.522518, 6.18997, 16.676034], [6.069755, 3.680498, 16.74681], [6.087813, 6.229386, 16.676034], [4.793315, 2.407773, 0.010568], [4.797029, 4.956939, 0.010568], [2.284122, -0.125121, 0.010568], [7.346196, 4.953224, 0.010568], [4.805165, -0.113271, 0.010568], [6.069755, 3.680498, 1.74448], [6.087813, 6.229386, 1.815255], [3.560284, 1.133261, 1.815255], [6.050047, -1.359803, 1.815255], [3.522518, 6.18997, 1.815255], [7.346026, 4.872399, 3.549598], [4.805165, -0.113271, 3.772865], [9.851844, 5.017777, 3.549598], [4.877854, 4.956769, 3.549598], [2.203297, -0.124952, 3.549598], [3.085882, -0.419147, 12.784675], [7.640221, 5.754985, 12.784675], [4.499289, 1.606012, 12.784675], [3.995269, 5.250964, 12.784675], [6.069755, 3.680498, 13.007942], [4.805165, -0.113271, 10.979556], [6.85511, -1.628157, 11.050332], [3.790872, 6.995033, 11.050332], [5.819459, 5.424323, 11.050332], [2.755221, 1.401616, 11.050332], [4.060031, 5.202605, 9.245645], [6.069755, 3.680498, 9.245645], [3.021121, -0.370788, 9.245645], [7.591862, 5.690223, 9.245645], [4.547649, 1.670774, 9.245645], [5.819459, 5.424323, 7.440958], [7.81358, 3.930795, 7.440958], [4.805165, -0.113271, 7.511734], [6.85511, -1.628157, 7.440958], [3.790872, 6.995033, 7.440958], [7.640221, 5.754985, 5.706615], [4.499289, 1.606012, 5.706615], [3.995269, 5.250964, 5.706615], [6.069755, 3.680498, 5.483348], [3.085882, -0.419147, 5.706615]]}, "relaxed_by_dft_angstrom": {"symbols": ["Cu", "Cu", "Cu", "Cu", "Cu", "Cu", "Cu", "Cu", "Cu", "Cu", "Cu", "Cu", "Cu", "Cu", "Cu", "Cu", "Cu", "Cu", "Cu", "Cu", "Cu", "Cu", "Cu", "Cu", "Cu", "Cu", "Cu", "Cu", "Cu", "Cu", "Cu", "Cu", "Cu", "Cu", "Cu", "Cu", "Cu", "Cu", "Cu", "Cu", "Cu", "Cu", "Cu", "Cu", "Cu", "Cu", "Cu", "Cu", "Cu", "Cu", "Cu", "Cu", "Cu", "Cu", "Cu", "Cu", "Cu", "Cu", "Cu", "Cu", "Cu", "Cu", "Cu", "Cu", "Cu", "Cu", "Cu", "Cu", "Cu", "Cu", "Cu", "Cu", "Cu", "Cu", "Cu", "Cu", "Cu", "Cu", "Cu", "Cu", "Cu", "Cu", "Cu", "Cu", "Cu", "Cu", "Cu", "Cu", "Cu", "Cu", "Cu", "Cu", "Cu", "Cu", "Cu", "Cu", "Cu", "Cu", "Cu", "Cu"], "cell": [[7.587539, -2.52918, 0.0], [2.52918, 7.587539, 0.0], [0.0, 0.0, 18.470154]], "positions": [[7.261656, 2.404228, 14.941692], [2.287667, 2.34322, 14.941692], [2.275986, 4.945088, 14.718425], [9.851844, 5.017777, 14.941692], [7.407034, -0.10159, 14.941692], [8.618643, 3.662441, 16.676035], [3.520868, 3.698556, 16.676035], [6.051698, 1.131611, 16.676035], [1.011396, 1.151319, 16.74681], [8.616992, 1.171027, 16.676035], [9.851674, 4.936952, 0.010568], [7.326209, -0.10142, 0.010568], [7.342481, 2.404058, 0.010568], [2.287836, 2.424045, 0.010568], [2.275986, 4.945088, 0.010568], [1.011396, 1.151319, 1.744479], [8.616992, 1.171027, 1.815255], [8.618643, 3.662441, 1.815255], [3.520868, 3.698556, 1.815255], [6.051698, 1.131611, 1.815255], [2.287667, 2.34322, 3.549598], [2.275986, 4.945088, 3.772865], [4.793484, 2.488598, 3.549598], [7.407034, -0.10159, 3.549598], [7.261656, 2.404228, 3.549598], [8.144241, 2.110032, 12.784675], [2.581862, 3.225805, 12.784675], [9.557649, 4.135192, 12.784675], [6.524449, 0.192605, 12.784675], [1.011396, 1.151319, 13.007942], [2.275986, 4.945088, 10.979556], [4.32593, 3.430202, 11.050332], [6.320052, 1.936674, 11.050332], [8.348638, 0.365964, 11.050332], [7.81358, 3.930795, 11.050332], [6.58921, 0.144246, 9.245645], [1.011396, 1.151319, 9.245645], [8.07948, 2.158392, 9.245645], [2.533503, 3.161043, 9.245645], [9.606008, 4.199954, 9.245645], [8.348638, 0.365964, 7.440958], [2.755221, 1.401616, 7.440958], [2.275986, 4.945088, 7.511733], [4.32593, 3.430202, 7.440958], [6.320052, 1.936674, 7.440958], [2.581862, 3.225805, 5.706615], [9.557649, 4.135192, 5.706615], [6.524449, 0.192605, 5.706615], [1.011396, 1.151319, 5.483348], [8.144241, 2.110032, 5.706615], [2.203297, -0.124952, 14.941692], [7.346026, 4.872399, 14.941692], [4.805165, -0.113271, 14.718425], [4.793484, 2.488598, 14.941692], [4.877854, 4.956769, 14.941692], [3.560283, 1.133261, 16.676035], [6.050047, -1.359803, 16.676035], [3.522518, 6.18997, 16.676035], [6.069755, 3.680498, 16.74681], [6.087813, 6.229386, 16.676035], [4.793315, 2.407773, 0.010568], [4.797029, 4.956939, 0.010568], [2.284122, -0.125122, 0.010568], [7.346196, 4.953224, 0.010568], [4.805165, -0.113271, 0.010568], [6.069755, 3.680498, 1.744479], [6.087813, 6.229386, 1.815255], [3.560283, 1.133261, 1.815255], [6.050047, -1.359803, 1.815255], [3.522518, 6.18997, 1.815255], [7.346026, 4.872399, 3.549598], [4.805165, -0.113271, 3.772865], [9.851844, 5.017777, 3.549598], [4.877854, 4.956769, 3.549598], [2.203297, -0.124952, 3.549598], [3.085882, -0.419147, 12.784675], [7.640221, 5.754985, 12.784675], [4.499289, 1.606012, 12.784675], [3.995269, 5.250964, 12.784675], [6.069755, 3.680498, 13.007942], [4.805165, -0.113271, 10.979556], [6.85511, -1.628158, 11.050332], [3.790872, 6.995033, 11.050332], [5.819459, 5.424323, 11.050332], [2.755221, 1.401616, 11.050332], [4.060031, 5.202605, 9.245645], [6.069755, 3.680498, 9.245645], [3.02112, -0.370788, 9.245645], [7.591862, 5.690223, 9.245645], [4.547648, 1.670774, 9.245645], [5.819459, 5.424323, 7.440958], [7.81358, 3.930795, 7.440958], [4.805165, -0.113271, 7.511733], [6.85511, -1.628158, 7.440958], [3.790872, 6.995033, 7.440958], [7.640221, 5.754985, 5.706615], [4.499289, 1.606012, 5.706615], [3.995269, 5.250964, 5.706615], [6.069755, 3.680498, 5.483348], [3.085882, -0.419147, 5.706615]]}}, {"cell": "Σ5(100) twist boundary with one I", "site": "in place of one Cu, 0.2 Å from site 1, with like sites only 2.35 Å apart, 10 neighbours at 2.51–2.91 Å and the next at 3.18", "energy_from_the_grain_eV": -1.145, "k_mesh": [4, 4, 2], "energy_eV": -664011.2408305021, "stress_GPa": [[-0.1154, -0.0805, -0.1883], [-0.0805, -0.2222, -0.2108], [-0.1883, -0.2108, -1.7582]], "total_site_moment_bohr_magnetons": 0.0, "start_made_by": "relaxation in the learned potential PET-OMat", "start_angstrom": {"symbols": ["Cu", "Cu", "Cu", "Cu", "Cu", "Cu", "Cu", "Cu", "Cu", "Cu", "Cu", "Cu", "Cu", "Cu", "Cu", "Cu", "Cu", "Cu", "Cu", "Cu", "Cu", "Cu", "Cu", "Cu", "Cu", "Cu", "Cu", "Cu", "Cu", "Cu", "Cu", "Cu", "Cu", "Cu", "Cu", "Cu", "Cu", "Cu", "Cu", "Cu", "Cu", "Cu", "Cu", "Cu", "Cu", "Cu", "Cu", "Cu", "Cu", "Cu", "Cu", "Cu", "Cu", "I", "Cu", "Cu", "Cu", "Cu", "Cu", "Cu", "Cu", "Cu", "Cu", "Cu", "Cu", "Cu", "Cu", "Cu", "Cu", "Cu", "Cu", "Cu", "Cu", "Cu", "Cu", "Cu", "Cu", "Cu", "Cu", "Cu", "Cu", "Cu", "Cu", "Cu", "Cu", "Cu", "Cu", "Cu", "Cu", "Cu", "Cu", "Cu", "Cu", "Cu", "Cu", "Cu", "Cu", "Cu", "Cu", "Cu"], "cell": [[7.587539, -2.52918, 0.0], [2.52918, 7.587539, 0.0], [0.0, 0.0, 18.470154]], "positions": [[7.482098, 2.429471, 15.035721], [2.101563, 2.546797, 14.981701], [2.358059, 5.068933, 14.743223], [9.95975, 5.06718, 14.959072], [7.32763, -0.068128, 14.953649], [8.725652, 3.737034, 16.752177], [3.529647, 3.848971, 16.760832], [6.100231, 1.176476, 16.760006], [1.021183, 1.243096, 16.806281], [8.632239, 1.23708, 16.79947], [9.909442, 5.016569, 0.06514], [7.346694, -0.032616, 0.079943], [7.37803, 2.493574, 0.067174], [2.322192, 2.515933, 0.081028], [2.342001, 5.042794, 0.073977], [1.038029, 1.235418, 1.790415], [8.652818, 1.253897, 1.842971], [8.67485, 3.742201, 1.846435], [3.575337, 3.789872, 1.865], [6.085708, 1.212373, 1.866146], [2.324255, 2.420533, 3.548191], [2.30262, 4.976704, 3.787614], [4.825257, 2.559819, 3.589635], [7.457205, 0.002101, 3.605295], [7.305638, 2.50508, 3.550093], [8.121742, 2.014998, 12.797463], [2.493463, 3.103724, 12.697992], [9.481586, 4.105131, 12.816759], [6.517845, 0.073283, 12.732428], [0.981842, 1.105689, 12.981149], [2.213797, 4.871054, 10.955247], [4.27784, 3.337155, 11.008219], [6.302197, 1.857951, 11.024911], [8.293544, 0.292564, 10.994501], [7.804638, 3.863621, 11.001188], [6.542683, 0.069394, 9.212145], [0.958917, 1.06801, 9.212083], [8.036492, 2.084014, 9.215773], [2.485528, 3.080188, 9.222436], [9.563891, 4.119143, 9.21238], [8.303965, 0.292408, 7.43759], [2.714528, 1.319972, 7.432627], [2.223966, 4.874567, 7.495242], [4.285911, 3.346422, 7.442482], [6.274383, 1.862494, 7.42163], [2.538513, 3.160037, 5.735698], [9.501571, 4.073132, 5.682973], [6.473145, 0.097996, 5.727844], [1.003172, 1.119544, 5.497175], [8.09923, 2.008065, 5.68691], [2.272045, 0.113302, 14.970669], [7.53172, 4.852073, 14.923084], [4.786498, -0.290458, 14.680556], [4.787709, 2.608432, 14.796519], [5.106614, 5.325645, 14.775284], [3.533676, 1.221206, 16.799358], [6.091963, -1.315001, 16.717485], [3.631734, 6.293811, 16.684193], [6.183897, 3.825203, 16.801544], [6.154993, 6.329124, 16.724871], [4.840603, 2.509911, 0.057929], [4.858105, 5.050996, 0.049923], [2.313269, -0.045196, 0.076624], [7.410471, 5.04149, 0.075169], [4.84264, -0.029926, 0.061581], [6.10271, 3.769638, 1.788308], [6.132037, 6.309609, 1.848714], [3.60699, 1.21896, 1.845498], [6.095198, -1.275913, 1.86831], [3.57384, 6.268028, 1.872529], [7.394741, 4.938918, 3.558204], [4.82927, -0.083309, 3.788602], [9.891185, 5.087484, 3.589831], [4.939803, 5.06226, 3.610045], [2.253699, -0.018034, 3.556068], [2.964652, -0.556824, 12.790053], [7.574189, 5.723807, 12.725082], [4.432081, 1.410418, 12.631368], [3.901413, 5.135298, 12.720893], [6.176145, 3.711138, 12.849691], [4.755111, -0.219002, 10.913967], [6.816328, -1.711563, 11.008484], [3.713004, 6.907779, 11.025846], [5.756486, 5.353586, 10.988742], [2.676457, 1.286311, 10.994194], [4.000685, 5.120495, 9.21971], [6.029243, 3.596031, 9.225643], [2.956739, -0.458863, 9.21371], [7.551295, 5.608773, 9.207923], [4.50363, 1.589899, 9.230078], [5.769665, 5.34457, 7.443222], [7.772798, 3.846934, 7.425249], [4.747858, -0.177988, 7.505582], [6.815953, -1.707661, 7.428358], [3.740565, 6.920345, 7.411285], [7.58559, 5.693663, 5.741541], [4.447917, 1.544534, 5.687874], [3.94795, 5.153088, 5.726579], [6.059455, 3.640847, 5.500613], [3.038676, -0.51607, 5.695306]]}, "relaxed_by_dft_angstrom": {"symbols": ["Cu", "Cu", "Cu", "Cu", "Cu", "Cu", "Cu", "Cu", "Cu", "Cu", "Cu", "Cu", "Cu", "Cu", "Cu", "Cu", "Cu", "Cu", "Cu", "Cu", "Cu", "Cu", "Cu", "Cu", "Cu", "Cu", "Cu", "Cu", "Cu", "Cu", "Cu", "Cu", "Cu", "Cu", "Cu", "Cu", "Cu", "Cu", "Cu", "Cu", "Cu", "Cu", "Cu", "Cu", "Cu", "Cu", "Cu", "Cu", "Cu", "Cu", "Cu", "Cu", "Cu", "I", "Cu", "Cu", "Cu", "Cu", "Cu", "Cu", "Cu", "Cu", "Cu", "Cu", "Cu", "Cu", "Cu", "Cu", "Cu", "Cu", "Cu", "Cu", "Cu", "Cu", "Cu", "Cu", "Cu", "Cu", "Cu", "Cu", "Cu", "Cu", "Cu", "Cu", "Cu", "Cu", "Cu", "Cu", "Cu", "Cu", "Cu", "Cu", "Cu", "Cu", "Cu", "Cu", "Cu", "Cu", "Cu", "Cu"], "cell": [[7.587539, -2.52918, 0.0], [2.52918, 7.587539, 0.0], [0.0, 0.0, 18.470154]], "positions": [[7.496805, 2.423403, 15.035697], [2.100188, 2.552737, 14.975222], [2.356272, 5.075804, 14.7391], [9.962809, 5.067555, 14.956124], [7.329389, -0.073626, 14.955523], [8.73218, 3.735896, 16.755869], [3.530756, 3.850531, 16.759644], [6.106375, 1.171432, 16.766963], [1.020619, 1.24327, 16.810962], [8.635905, 1.236487, 16.802486], [9.911337, 5.015212, 0.070944], [7.347456, -0.034851, 0.084799], [7.380764, 2.487823, 0.072101], [2.323619, 2.517457, 0.082672], [2.344942, 5.042102, 0.079319], [1.038466, 1.23796, 1.793188], [8.653579, 1.250173, 1.848144], [8.674108, 3.736613, 1.849724], [3.57692, 3.789658, 1.867699], [6.086701, 1.213187, 1.868533], [2.325102, 2.421098, 3.551481], [2.305279, 4.977401, 3.790033], [4.825987, 2.555257, 3.586649], [7.454156, -0.001047, 3.607759], [7.306762, 2.503836, 3.552031], [8.117417, 2.021525, 12.787273], [2.481764, 3.115081, 12.686807], [9.483478, 4.103086, 12.813863], [6.514006, 0.077826, 12.731234], [0.980617, 1.109039, 12.977421], [2.215356, 4.87421, 10.944111], [4.273632, 3.337776, 11.001544], [6.298295, 1.857401, 11.022346], [8.288216, 0.294179, 10.987152], [7.806235, 3.865144, 11.000526], [6.542182, 0.070414, 9.207319], [0.955792, 1.067779, 9.2062], [8.033527, 2.084921, 9.213427], [2.484994, 3.077869, 9.221443], [9.562101, 4.122027, 9.206847], [8.305597, 0.295886, 7.436535], [2.71514, 1.318475, 7.432704], [2.223945, 4.872203, 7.497748], [4.28564, 3.346484, 7.445554], [6.271507, 1.861484, 7.422628], [2.539927, 3.159435, 5.737378], [9.504558, 4.072553, 5.686748], [6.473761, 0.100762, 5.728804], [1.001447, 1.118975, 5.498423], [8.098858, 2.01279, 5.688904], [2.269166, 0.118547, 14.972146], [7.538493, 4.847197, 14.922744], [4.782438, -0.301747, 14.687977], [4.80183, 2.608408, 14.798442], [5.110617, 5.337982, 14.772321], [3.530516, 1.218948, 16.805174], [6.092126, -1.317666, 16.720202], [3.631486, 6.29479, 16.684365], [6.193427, 3.823182, 16.813498], [6.154851, 6.328278, 16.730495], [4.839662, 2.508674, 0.063342], [4.859376, 5.051951, 0.051321], [2.312564, -0.046419, 0.080608], [7.415748, 5.040077, 0.079359], [4.843262, -0.030599, 0.065007], [6.102081, 3.769809, 1.789421], [6.133002, 6.305791, 1.851127], [3.604526, 1.217475, 1.845512], [6.095542, -1.279567, 1.871243], [3.57636, 6.27084, 1.875722], [7.393436, 4.935171, 3.560945], [4.829521, -0.081787, 3.785872], [9.890767, 5.082764, 3.590882], [4.937569, 5.061578, 3.611057], [2.255081, -0.017019, 3.557523], [2.962248, -0.565089, 12.791475], [7.5771, 5.727958, 12.728946], [4.417739, 1.408617, 12.62522], [3.900521, 5.134178, 12.711632], [6.169887, 3.721006, 12.835941], [4.752853, -0.220633, 10.910975], [6.816218, -1.709938, 11.006832], [3.709064, 6.909774, 11.022355], [5.753463, 5.356463, 10.982152], [2.668262, 1.285826, 10.994795], [4.002096, 5.123455, 9.213377], [6.029118, 3.595583, 9.224275], [2.952402, -0.457669, 9.211632], [7.552134, 5.608079, 9.20708], [4.501025, 1.589122, 9.23062], [5.773486, 5.346305, 7.442539], [7.773397, 3.848359, 7.424087], [4.745937, -0.179993, 7.50578], [6.814617, -1.704124, 7.425174], [3.738733, 6.918929, 7.407958], [7.588798, 5.694779, 5.73811], [4.448518, 1.54558, 5.689062], [3.950822, 5.150905, 5.729501], [6.057592, 3.638729, 5.50193], [3.037867, -0.516034, 5.694572]]}}, {"cell": "Σ5(100) twist boundary with one I", "site": "in place of one Cu, 0.0 Å from site 2, 12 neighbours at 2.72–2.80 Å and the next at 3.52", "energy_from_the_grain_eV": -1.145, "k_mesh": [4, 4, 2], "energy_eV": -664011.239329188, "stress_GPa": [[-0.0729, 0.0, 0.0], [0.0, -0.0729, -0.0], [0.0, -0.0, -1.7735]], "total_site_moment_bohr_magnetons": 0.0, "start_made_by": "relaxation in the learned potential PET-OMat", "start_angstrom": {"symbols": ["Cu", "Cu", "Cu", "Cu", "Cu", "Cu", "Cu", "Cu", "Cu", "Cu", "Cu", "Cu", "Cu", "Cu", "Cu", "Cu", "Cu", "Cu", "Cu", "Cu", "Cu", "I", "Cu", "Cu", "Cu", "Cu", "Cu", "Cu", "Cu", "Cu", "Cu", "Cu", "Cu", "Cu", "Cu", "Cu", "Cu", "Cu", "Cu", "Cu", "Cu", "Cu", "Cu", "Cu", "Cu", "Cu", "Cu", "Cu", "Cu", "Cu", "Cu", "Cu", "Cu", "Cu", "Cu", "Cu", "Cu", "Cu", "Cu", "Cu", "Cu", "Cu", "Cu", "Cu", "Cu", "Cu", "Cu", "Cu", "Cu", "Cu", "Cu", "Cu", "Cu", "Cu", "Cu", "Cu", "Cu", "Cu", "Cu", "Cu", "Cu", "Cu", "Cu", "Cu", "Cu", "Cu", "Cu", "Cu", "Cu", "Cu", "Cu", "Cu", "Cu", "Cu", "Cu", "Cu", "Cu", "Cu", "Cu", "Cu"], "cell": [[7.587539, -2.52918, 0.0], [2.52918, 7.587539, 0.0], [0.0, 0.0, 18.470154]], "positions": [[7.260658, 2.407209, 14.929639], [2.288871, 2.344973, 14.929639], [2.276703, 4.948557, 14.713072], [9.852074, 5.022961, 14.929639], [7.412631, -0.098311, 14.927577], [8.621866, 3.666703, 16.649802], [3.519079, 3.701231, 16.649802], [6.050308, 1.132954, 16.642594], [1.012113, 1.154788, 16.716472], [8.616916, 1.177001, 16.649802], [9.859519, 4.953154, -0.034416], [7.313727, -0.103135, -0.04107], [7.330466, 2.414654, -0.034416], [2.281426, 2.414781, -0.034416], [2.276703, 4.948557, -0.023038], [1.012113, 1.154788, 1.720394], [8.560811, 1.139569, 1.711609], [8.584434, 3.722809, 1.711609], [3.556511, 3.645126, 1.711609], [6.034898, 1.141897, 1.775665], [2.274154, 2.203975, 3.585076], [2.276703, 4.948557, 3.826241], [4.741824, 2.458762, 3.533272], [7.374447, -0.045744, 3.533272], [7.11966, 2.421926, 3.585076], [8.149375, 2.113277, 12.789404], [2.582803, 3.23369, 12.789404], [9.558142, 4.134244, 12.789404], [6.523682, 0.203261, 12.790031], [1.012113, 1.154788, 13.01012], [2.276703, 4.948557, 10.992345], [4.325216, 3.434483, 11.069613], [6.320463, 1.944572, 11.07384], [8.350168, 0.370864, 11.069613], [7.815729, 3.933451, 11.069613], [6.585547, 0.147342, 9.29088], [1.012113, 1.154788, 9.284144], [8.0786, 2.159972, 9.278302], [2.536108, 3.162915, 9.278302], [9.604837, 4.205019, 9.278302], [8.341703, 0.35706, 7.498791], [2.77578, 1.385024, 7.503598], [2.276703, 4.948557, 7.550983], [4.33902, 3.426018, 7.498791], [6.300709, 1.9203, 7.503598], [2.571006, 3.13359, 5.822271], [9.569939, 4.234344, 5.822271], [6.526695, 0.17227, 5.727517], [1.012113, 1.154788, 5.532028], [8.049275, 2.125074, 5.822271], [2.199134, -0.121294, 14.927577], [7.346554, 4.870988, 14.927577], [4.805883, -0.109802, 14.706125], [4.794391, 2.496946, 14.927577], [4.880287, 4.960725, 14.929639], [3.563126, 1.134623, 16.642594], [6.048639, -1.354228, 16.642594], [3.524029, 6.190933, 16.649802], [6.070473, 3.683967, 16.716472], [6.090637, 6.23498, 16.642594], [4.799215, 2.398042, -0.04107], [4.810479, 4.95328, -0.034416], [2.298038, -0.116469, -0.04107], [7.34173, 4.969893, -0.04107], [4.805883, -0.109802, -0.027384], [6.070473, 3.683967, 1.720394], [6.106047, 6.226038, 1.775665], [3.554184, 1.119214, 1.775665], [6.057581, -1.338818, 1.775665], [3.580135, 6.228365, 1.711609], [7.399121, 4.909172, 3.533272], [4.805883, -0.109802, 3.774957], [9.866791, 5.16396, 3.585076], [5.021285, 4.946008, 3.585076], [2.237318, -0.173861, 3.533272], [3.088083, -0.422866, 12.790031], [7.648126, 5.759937, 12.790031], [4.492819, 1.607997, 12.790031], [3.99157, 5.254657, 12.789404], [6.070473, 3.683967, 13.01012], [4.805883, -0.109802, 11.008193], [6.860257, -1.624383, 11.07384], [3.790777, 6.99707, 11.069613], [5.820482, 5.423362, 11.07384], [2.751508, 1.404778, 11.07384], [4.062345, 5.207962, 9.278302], [6.070473, 3.683967, 9.284144], [3.026218, -0.366947, 9.29088], [7.592207, 5.698072, 9.29088], [4.548738, 1.669862, 9.29088], [5.840236, 5.447634, 7.503598], [7.801925, 3.941917, 7.498791], [4.805883, -0.109802, 7.544156], [6.835985, -1.604629, 7.503598], [3.799242, 7.010874, 7.498791], [7.617135, 5.756924, 5.727517], [4.52381, 1.61101, 5.727517], [4.09167, 5.24286, 5.822271], [6.070473, 3.683967, 5.532028], [3.08507, -0.391875, 5.727517]]}, "relaxed_by_dft_angstrom": {"symbols": ["Cu", "Cu", "Cu", "Cu", "Cu", "Cu", "Cu", "Cu", "Cu", "Cu", "Cu", "Cu", "Cu", "Cu", "Cu", "Cu", "Cu", "Cu", "Cu", "Cu", "Cu", "I", "Cu", "Cu", "Cu", "Cu", "Cu", "Cu", "Cu", "Cu", "Cu", "Cu", "Cu", "Cu", "Cu", "Cu", "Cu", "Cu", "Cu", "Cu", "Cu", "Cu", "Cu", "Cu", "Cu", "Cu", "Cu", "Cu", "Cu", "Cu", "Cu", "Cu", "Cu", "Cu", "Cu", "Cu", "Cu", "Cu", "Cu", "Cu", "Cu", "Cu", "Cu", "Cu", "Cu", "Cu", "Cu", "Cu", "Cu", "Cu", "Cu", "Cu", "Cu", "Cu", "Cu", "Cu", "Cu", "Cu", "Cu", "Cu", "Cu", "Cu", "Cu", "Cu", "Cu", "Cu", "Cu", "Cu", "Cu", "Cu", "Cu", "Cu", "Cu", "Cu", "Cu", "Cu", "Cu", "Cu", "Cu", "Cu"], "cell": [[7.587539, -2.52918, 0.0], [2.52918, 7.587539, 0.0], [0.0, 0.0, 18.470154]], "positions": [[7.260187, 2.408506, 14.927625], [2.287574, 2.344502, 14.927625], [2.276703, 4.948557, 14.718593], [9.853371, 5.023432, 14.927625], [7.411936, -0.095608, 14.925029], [8.619686, 3.66704, 16.647166], [3.521259, 3.700894, 16.647166], [6.048668, 1.137478, 16.637566], [1.012113, 1.154788, 16.713805], [8.616579, 1.174821, 16.647166], [9.860055, 4.953016, -0.037069], [7.310592, -0.100932, -0.047018], [7.330604, 2.41519, -0.037069], [2.28089, 2.414919, -0.037069], [2.276703, 4.948557, -0.032336], [1.012113, 1.154788, 1.712804], [8.555154, 1.137312, 1.70701], [8.582177, 3.728465, 1.70701], [3.558768, 3.639469, 1.70701], [6.031775, 1.143172, 1.774218], [2.262024, 2.199613, 3.582844], [2.276703, 4.948557, 3.823504], [4.739842, 2.447929, 3.535812], [7.363614, -0.043762, 3.535812], [7.115298, 2.434056, 3.582844], [8.150369, 2.111787, 12.790496], [2.584293, 3.234684, 12.790496], [9.556652, 4.133251, 12.790496], [6.525074, 0.199368, 12.788372], [1.012113, 1.154788, 13.008258], [2.276703, 4.948557, 10.990409], [4.324688, 3.436542, 11.070465], [6.321427, 1.942552, 11.075503], [8.352227, 0.371392, 11.070465], [7.816257, 3.931392, 11.070465], [6.58804, 0.146101, 9.295688], [1.012113, 1.154788, 9.288779], [8.078191, 2.159449, 9.278772], [2.536631, 3.162506, 9.278772], [9.604314, 4.205428, 9.278772], [8.341749, 0.354792, 7.501572], [2.7772, 1.383585, 7.509194], [2.276703, 4.948557, 7.552277], [4.341289, 3.426064, 7.501572], [6.29927, 1.91888, 7.509194], [2.573364, 3.130232, 5.829], [9.567582, 4.237702, 5.829], [6.524446, 0.171987, 5.732715], [1.012113, 1.154788, 5.54094], [8.045917, 2.122717, 5.829], [2.199829, -0.123996, 14.925029], [7.349257, 4.871683, 14.925029], [4.805883, -0.109802, 14.705509], [4.791689, 2.496251, 14.925029], [4.880758, 4.959428, 14.927625], [3.558602, 1.132984, 16.637566], [6.053163, -1.352588, 16.637566], [3.524366, 6.193113, 16.647166], [6.070473, 3.683967, 16.713805], [6.092277, 6.230456, 16.637566], [4.797013, 2.394907, -0.047018], [4.810341, 4.952744, -0.037069], [2.301174, -0.118672, -0.047018], [7.343933, 4.973028, -0.047018], [4.805883, -0.109802, -0.035387], [6.070473, 3.683967, 1.712804], [6.10917, 6.224762, 1.774218], [3.552908, 1.11609, 1.774218], [6.058857, -1.335695, 1.774218], [3.585791, 6.230622, 1.70701], [7.401103, 4.920005, 3.535812], [4.805883, -0.109802, 3.774154], [9.878921, 5.168321, 3.582844], [5.025647, 4.933878, 3.582844], [2.248151, -0.175843, 3.535812], [3.086692, -0.418972, 12.788372], [7.644233, 5.758546, 12.788372], [4.496712, 1.609389, 12.788372], [3.990576, 5.256147, 12.790496], [6.070473, 3.683967, 13.008258], [4.805883, -0.109802, 11.007935], [6.858237, -1.625346, 11.075503], [3.788718, 6.996542, 11.070465], [5.819518, 5.425382, 11.075503], [2.753528, 1.405742, 11.075503], [4.062754, 5.208485, 9.278772], [6.070473, 3.683967, 9.288779], [3.023725, -0.365706, 9.295688], [7.590966, 5.695579, 9.295688], [4.549979, 1.672355, 9.295688], [5.841675, 5.449054, 7.509194], [7.799657, 3.94187, 7.501572], [4.805883, -0.109802, 7.554288], [6.834565, -1.60319, 7.509194], [3.799196, 7.013143, 7.501572], [7.616852, 5.759174, 5.732715], [4.524093, 1.608761, 5.732715], [4.095028, 5.245218, 5.829], [6.070473, 3.683967, 5.54094], [3.087319, -0.391592, 5.732715]]}}, {"cell": "Σ5(100) twist boundary with one I", "site": "in place of one Cu, 0.3 Å from site 4, 12 neighbours at 2.71–2.82 Å and the next at 3.54", "energy_from_the_grain_eV": -1.116, "k_mesh": [4, 4, 2], "energy_eV": -664011.2041078439, "stress_GPa": [[-0.5885, 0.0, 0.0], [0.0, -0.5885, -0.0], [0.0, -0.0, -1.8452]], "total_site_moment_bohr_magnetons": 0.0, "start_made_by": "relaxation in the learned potential PET-OMat", "start_angstrom": {"symbols": ["Cu", "Cu", "Cu", "Cu", "Cu", "Cu", "Cu", "Cu", "Cu", "Cu", "Cu", "Cu", "Cu", "Cu", "Cu", "Cu", "Cu", "Cu", "Cu", "Cu", "Cu", "Cu", "Cu", "Cu", "Cu", "Cu", "Cu", "Cu", "Cu", "Cu", "Cu", "Cu", "Cu", "Cu", "Cu", "Cu", "Cu", "Cu", "Cu", "Cu", "Cu", "Cu", "Cu", "Cu", "Cu", "Cu", "Cu", "Cu", "Cu", "Cu", "Cu", "Cu", "Cu", "Cu", "Cu", "Cu", "Cu", "Cu", "Cu", "Cu", "Cu", "Cu", "Cu", "Cu", "Cu", "Cu", "Cu", "Cu", "Cu", "Cu", "Cu", "Cu", "Cu", "Cu", "Cu", "Cu", "Cu", "Cu", "Cu", "Cu", "Cu", "Cu", "Cu", "Cu", "Cu", "Cu", "Cu", "Cu", "Cu", "Cu", "Cu", "Cu", "I", "Cu", "Cu", "Cu", "Cu", "Cu", "Cu", "Cu"], "cell": [[7.587539, -2.52918, 0.0], [2.52918, 7.587539, 0.0], [0.0, 0.0, 18.470154]], "positions": [[7.255747, 2.407513, 14.980582], [2.288567, 2.340062, 14.980582], [2.276703, 4.948557, 14.755887], [9.852378, 5.027873, 14.980582], [7.409765, -0.096591, 14.977543], [8.622098, 3.665878, 16.693141], [3.518846, 3.702057, 16.693141], [6.049162, 1.132224, 16.699254], [1.012113, 1.154788, 16.766769], [8.617742, 1.177234, 16.693141], [9.856557, 4.937048, 0.010793], [7.331795, -0.098319, 0.012685], [7.346571, 2.411693, 0.010793], [2.284387, 2.430887, 0.010793], [2.276703, 4.948557, 0.014348], [1.012113, 1.154788, 1.751151], [8.616191, 1.171042, 1.803404], [8.615906, 3.667428, 1.803404], [3.525038, 3.700507, 1.803404], [6.073993, 1.15851, 1.783992], [2.257649, 2.390343, 3.5133], [2.276703, 4.948557, 3.756537], [4.781723, 2.485946, 3.581835], [7.40163, -0.085642, 3.581835], [7.306027, 2.438431, 3.5133], [8.146001, 2.112205, 12.842534], [2.583876, 3.230316, 12.842534], [9.557069, 4.137619, 12.842534], [6.521823, 0.201813, 12.836402], [1.012113, 1.154788, 13.058595], [2.276703, 4.948557, 11.052701], [4.322862, 3.440134, 11.12983], [6.318865, 1.944932, 11.113855], [8.355818, 0.373219, 11.12983], [7.818083, 3.927801, 11.12983], [6.62996, 0.168915, 9.342195], [1.012113, 1.154788, 9.329967], [8.095587, 2.183636, 9.317402], [2.512445, 3.179903, 9.317402], [9.6285, 4.188032, 9.317402], [8.275673, 0.439164, 7.455471], [2.600756, 1.480783, 7.504964], [2.276703, 4.948557, 7.5575], [4.256916, 3.359988, 7.455471], [6.396467, 2.095325, 7.504964], [2.463427, 3.256215, 5.720122], [9.677518, 4.11172, 5.720122], [6.072898, 1.171229, 5.220201], [1.012113, 1.154788, 5.504911], [8.171899, 2.232654, 5.720122], [2.202, -0.123013, 14.977543], [7.348273, 4.873855, 14.977543], [4.805882, -0.109802, 14.75517], [4.792671, 2.49408, 14.977543], [4.885198, 4.960422, 14.980582], [3.563857, 1.133477, 16.699254], [6.047908, -1.353081, 16.699254], [3.523203, 6.190701, 16.693141], [6.070472, 3.683967, 16.766769], [6.091783, 6.235711, 16.699254], [4.794399, 2.41611, 0.012685], [4.794373, 4.956242, 0.010793], [2.27997, -0.121285, 0.012685], [7.346546, 4.951825, 0.012685], [4.805882, -0.109802, 0.032184], [6.070472, 3.683967, 1.751151], [6.066952, 6.209425, 1.783992], [3.53757, 1.158308, 1.783992], [6.074195, -1.377912, 1.783992], [3.524754, 6.196893, 1.803404], [7.359222, 4.881989, 3.581835], [4.805882, -0.109802, 3.502411], [9.883295, 4.977592, 3.5133], [4.834917, 4.929504, 3.5133], [2.210134, -0.133962, 3.581835], [3.089942, -0.421417, 12.836402], [7.646678, 5.761796, 12.836402], [4.494267, 1.606139, 12.836402], [3.994944, 5.25573, 12.842534], [6.070472, 3.683967, 13.058595], [4.805882, -0.109802, 11.039413], [6.860616, -1.622785, 11.113855], [3.785127, 6.994716, 11.12983], [5.82208, 5.423003, 11.113855], [2.751149, 1.403181, 11.113855], [4.045357, 5.184299, 9.317402], [6.070472, 3.683967, 9.329967], [2.981804, -0.388519, 9.342195], [7.613779, 5.653659, 9.342195], [4.527166, 1.714276, 9.342195], [5.744478, 5.27261, 7.504964], [7.884029, 4.007947, 7.455471], [4.805882, -0.109802, 7.240962], [7.011009, -1.700387, 7.504964], [3.865272, 6.928771, 7.455471], [8.616094, 6.210721, 5.220201], [3.524851, 1.157214, 5.220201], [3.969046, 5.135281, 5.720122], [6.070472, 3.683967, 5.504911], [3.538866, -1.390833, 5.220201]]}, "relaxed_by_dft_angstrom": {"symbols": ["Cu", "Cu", "Cu", "Cu", "Cu", "Cu", "Cu", "Cu", "Cu", "Cu", "Cu", "Cu", "Cu", "Cu", "Cu", "Cu", "Cu", "Cu", "Cu", "Cu", "Cu", "Cu", "Cu", "Cu", "Cu", "Cu", "Cu", "Cu", "Cu", "Cu", "Cu", "Cu", "Cu", "Cu", "Cu", "Cu", "Cu", "Cu", "Cu", "Cu", "Cu", "Cu", "Cu", "Cu", "Cu", "Cu", "Cu", "Cu", "Cu", "Cu", "Cu", "Cu", "Cu", "Cu", "Cu", "Cu", "Cu", "Cu", "Cu", "Cu", "Cu", "Cu", "Cu", "Cu", "Cu", "Cu", "Cu", "Cu", "Cu", "Cu", "Cu", "Cu", "Cu", "Cu", "Cu", "Cu", "Cu", "Cu", "Cu", "Cu", "Cu", "Cu", "Cu", "Cu", "Cu", "Cu", "Cu", "Cu", "Cu", "Cu", "Cu", "Cu", "I", "Cu", "Cu", "Cu", "Cu", "Cu", "Cu", "Cu"], "cell": [[7.587539, -2.52918, 0.0], [2.52918, 7.587539, 0.0], [0.0, 0.0, 18.470154]], "positions": [[7.254971, 2.40398, 14.982117], [2.2921, 2.339287, 14.982117], [2.276703, 4.948557, 14.756337], [9.848845, 5.028648, 14.982117], [7.411583, -0.099056, 14.980632], [8.619599, 3.664034, 16.690074], [3.521345, 3.703901, 16.690074], [6.047979, 1.132104, 16.701545], [1.012113, 1.154788, 16.771539], [8.619585, 1.174735, 16.690074], [9.854488, 4.93541, 0.007993], [7.333261, -0.09472, 0.012187], [7.34821, 2.409624, 0.007993], [2.286456, 2.432525, 0.007993], [2.276703, 4.948557, 0.006292], [1.012113, 1.154788, 1.743144], [8.619201, 1.171319, 1.798817], [8.616184, 3.664418, 1.798817], [3.524761, 3.703517, 1.798817], [6.075291, 1.162431, 1.781245], [2.256443, 2.392885, 3.514098], [2.276703, 4.948557, 3.754683], [4.785427, 2.484551, 3.565063], [7.400235, -0.089347, 3.565063], [7.308569, 2.439638, 3.514098], [8.142697, 2.120707, 12.844242], [2.575373, 3.227013, 12.844242], [9.565571, 4.140922, 12.844242], [6.523052, 0.204856, 12.842649], [1.012113, 1.154788, 13.057725], [2.276703, 4.948557, 11.053725], [4.316518, 3.440955, 11.133876], [6.31367, 1.945042, 11.118744], [8.35664, 0.379562, 11.133876], [7.824426, 3.92698, 11.133876], [6.631719, 0.172757, 9.351065], [1.012113, 1.154788, 9.332854], [8.091668, 2.185017, 9.320424], [2.511063, 3.175984, 9.320424], [9.629881, 4.191951, 9.320424], [8.289392, 0.442127, 7.470859], [2.600373, 1.477354, 7.502156], [2.276703, 4.948557, 7.565216], [4.253953, 3.373707, 7.470859], [6.393039, 2.095707, 7.502156], [2.464068, 3.256964, 5.726244], [9.676876, 4.11097, 5.726244], [6.076314, 1.171895, 5.202426], [1.012113, 1.154788, 5.497484], [8.172649, 2.232012, 5.726244], [2.200181, -0.120548, 14.980632], [7.345808, 4.872036, 14.980632], [4.805882, -0.109802, 14.754787], [4.795136, 2.495899, 14.980632], [4.885973, 4.963954, 14.982117], [3.563977, 1.132294, 16.701545], [6.047788, -1.351898, 16.701545], [3.52136, 6.1932, 16.690074], [6.070472, 3.683967, 16.771539], [6.092966, 6.235831, 16.701545], [4.7908, 2.417576, 0.012187], [4.792735, 4.958311, 0.007993], [2.278504, -0.124885, 0.012187], [7.350145, 4.950358, 0.012187], [4.805882, -0.109802, 0.037189], [6.070472, 3.683967, 1.743144], [6.065654, 6.205503, 1.781245], [3.533649, 1.159607, 1.781245], [6.078116, -1.379211, 1.781245], [3.521744, 6.196615, 1.798817], [7.355518, 4.883384, 3.565063], [4.805882, -0.109802, 3.490526], [9.884502, 4.97505, 3.514098], [4.832375, 4.928297, 3.514098], [2.211529, -0.130257, 3.565063], [3.088713, -0.42446, 12.842649], [7.64972, 5.760567, 12.842649], [4.491225, 1.607368, 12.842649], [3.998247, 5.247228, 12.844242], [6.070472, 3.683967, 13.057725], [4.805882, -0.109802, 11.050829], [6.860726, -1.61759, 11.118744], [3.784305, 6.988373, 11.133876], [5.827275, 5.422893, 11.118744], [2.751039, 1.397985, 11.118744], [4.049276, 5.182918, 9.320424], [6.070472, 3.683967, 9.332854], [2.980045, -0.392361, 9.351065], [7.617621, 5.6519, 9.351065], [4.523324, 1.716035, 9.351065], [5.747906, 5.272228, 7.502156], [7.886991, 3.994228, 7.470859], [4.805882, -0.109802, 7.22702], [7.011391, -1.696958, 7.502156], [3.851553, 6.925808, 7.470859], [8.616759, 6.207305, 5.202426], [3.524185, 1.16063, 5.202426], [3.968296, 5.135923, 5.726244], [6.070472, 3.683967, 5.497484], [3.53545, -1.391499, 5.202426]]}}], "run_times": ["r²SCAN equation of state in the DFT code (1 atoms): 16 s on 16 vCPUs (Intel Xeon).", "vibrations with the learned potential PET-OMat (108 atoms): 66 s on 16 vCPUs (Intel Xeon).", "search for sites, and vibrations, with the learned potential PET-OMat, 4 runs (88 to 108 atoms): 101 to 273 s each on 16 vCPUs (AMD EPYC).", "r²SCAN relaxation, 14 runs (88 to 108 atoms): 35 to 1,285 s each on 16 vCPUs (AMD EPYC, Intel Xeon).", "search for the boundary's structure with the learned potential PET-OMat, 3 runs (88 to 100 atoms): 44 to 54 s each on 16 vCPUs (Intel Xeon)."]}